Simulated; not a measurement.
{"material": "Cd in Pd at 650 K", "family": "solutes at the grain boundaries of liners, plugs and other chip metals", "design": {"metal": "Pd", "solute": "Cd", "kelvin": 650}, "subject": "A solute's segregation to high-angle grain boundaries of a metal", "method": "The DFT code: r²SCAN with PAW at 420 eV and Gaussian smearing of 0.2 eV, extrapolated to none, with spin where the host is Co, and a starting spin on solutes that may keep one. One solute lies in a crystal of 96 to 128 atoms, or at one of three high-angle boundaries in a periodic bicrystal of 80 to 112. The learned potential PET-OMat (or PET-MAD, for Ti, and for O and F in Co, Mo and W) picks up to four sites at each, and DFT relaxes them. The boundaries' widths, the harmonic vibrations and the thermal expansion come from such a potential. White and Coghlan's isotherm combines the sites. Each energy is corrected, from DFT's stress, for the strain that the cell would release if the grain could swell or the boundary widen. The boundary's stiffness is the potential's.", "check_against_measurements": {"summary": "No usable free energy of one solute was found measured in any of these metals, so the checks are on others. On fourteen pairs in Cu, Ni, Al, Pt and Nb, the change between two solutes was 0.28 eV off, against 0.46 for predicting no change, and on ten in Fe it was 0.55 against 0.35, mostly since P and S were 1.1 and 0.7 eV too strong, with nearly every large change in the right direction. The measured values were about 0.6 of ours, so the error grows with the strength. Four pairs in hcp metals were checked, which is too few for a verdict. Ca and Y in Mg (−0.37 and −0.25 eV) were near the −0.32 and −0.27 that we derived from single boundaries' profiles (Mouhib 2024, whose own value from the peak is about −0.16, and Robson 2016). Co and Cr in Zr were too strong by 1.2 and 0.5 eV, against tracer diffusion's −0.07 and 0 (Corvalán Moya 2007), and the cause is unchecked. In an as-grown Ru film, which needn't be at equilibrium, one impurity that segregates in our calculation wasn't enriched at the boundaries (Wang and co-workers). Nothing checks the deepest site or the added volume, and the clean boundaries' energies, which the reports print, failed a check against hot metals, by threefold in W and Mo.", "properties": {"free energy of segregation to the boundaries": {"bar": "unchecked", "least_change_taken_as_resolved": "0.7 eV"}}, "failed": {"a clean boundary's energy": "an error in a change of 0.60 in the logarithm, against a bar of 0.30 and 0.50 for predicting no change"}}, "limits": "Three ordered boundaries stand for a polycrystal's. The sites fill independently, so solutes neither attract nor repel one another, beyond their own images 5 to 10 Å away. Whether the solute would dissolve or precipitate isn't tested. A site is set aside if the boundary rebuilds around it and stays so without the solute. In the small cell one grain can slide about 1 Å towards a solute. Such sites are kept, and their number is rough. A solute with no preference comes out near −0.05 eV, since the sites that are counted can make several monolayers. The boundaries in Ti, hcp Co and Au include twins or other boundaries of low energy, since some that are more general rebuild in the potential. r²SCAN in the DFT code gives hcp Co a fault of −75 mJ/m², against a measured 27 (Korner 1983), and magnetises Pd, which is held nonmagnetic here. The causes are unchecked. A solute with spin starts from one state in each cell, and no lower one is sought. In test cells of non-magnetic metals, of which only Cu's had a grain boundary, other starts lowered none by more than 0.13 eV, except Co in Au (0.7 eV). At the twist boundaries of Ti and hcp Co, the k-mesh lacks some of the cell's symmetry along its long axis, which the DFT code may warn of. The effect wasn't measured.", "values": [{"property": "volume that one dissolved atom adds", "value": 3.515, "unit": "Å³"}, {"property": "free energy of segregation to the boundaries", "value": -0.12, "unit": "eV"}, {"property": "segregation energy at the deepest site that was calculated", "value": -0.278, "unit": "eV"}], "free_energy_of_segregation_eV_by_kelvin": {"400": -0.133, "500": -0.126, "600": -0.122, "700": -0.119, "800": -0.118, "900": -0.118}, "report": "Pd is fcc here, with a = 3.908 Å and a bulk modulus of 184 GPa.\nIn the grain, Cd (in place of one Pd, 12 neighbours at 2.78 Å and the next at 3.91) changes the volume by +3.51 Å³, or +24% of one Pd atom's. The learned potential PET-OMat relaxed that cell, and r²SCAN relaxed it further.\nThe energy to move one Cd from the grain to each site, without vibrations, so that a negative one attracts it. The learned potential PET-OMat picked and first relaxed these sites, and r²SCAN in the DFT code relaxed them further wherever its forces asked for that. A site's number names a place in that clean boundary, and is the same for every solute in this metal. Its count can take in other sites that are nearly alike.\n  Σ5(210) tilt, clean 0.96 J/m² at 0 K:\n    -0.28 eV, counted as 5.9 sites/nm² (in place of one Pd, 0.0 Å from site 4, 12 neighbours at 2.86–2.96 Å and the next at 3.85)\n    -0.17 eV, counted as 11.7 sites/nm² (in place of one Pd, 0.2 Å from site 3, 11 neighbours at 2.71–3.03 Å and the next at 3.47)\n    -0.01 eV, counted as 23.4 sites/nm² (in place of one Pd, 0.0 Å from site 6, 12 neighbours at 2.71–2.89 Å and the next at 3.72)\n  Σ9(221) tilt, clean 0.80 J/m² at 0 K:\n    -0.09 eV, counted as 8.7 sites/nm² (in place of one Pd, 0.2 Å from site 3, with like sites only 2.76 Å apart, 11 neighbours at 2.63–3.10 Å and the next at 3.65)\n    -0.09 eV, counted as 4.4 sites/nm² (in place of one Pd, 0.1 Å from site 8, with like sites only 2.76 Å apart, 12 neighbours at 2.75–2.84 Å and the next at 3.85)\n    -0.09 eV, counted as 8.7 sites/nm² (in place of one Pd, 0.1 Å from site 5, with like sites only 2.76 Å apart, 12 neighbours at 2.74–3.26 Å and the next at 3.72)\n  Σ5(100) twist, clean 0.73 J/m² at 0 K:\n    -0.20 eV, counted as 5.2 sites/nm² (in place of one Pd, 0.0 Å from site 2, 12 neighbours at 2.86–2.88 Å and the next at 3.84)\n    -0.07 eV, counted as 21.0 sites/nm² (in place of one Pd, 0.0 Å from site 3, with like sites only 2.72 Å apart, 12 neighbours at 2.73–2.88 Å and the next at 3.83)\n    -0.06 eV, counted as 21.0 sites/nm² (in place of one Pd, 0.1 Å from site 1, with like sites only 2.55 Å apart, 10 neighbours at 2.59–2.90 Å and the next at 3.37)\n    Sites set aside, since the metal stayed rebuilt in the potential once the solute was gone: 1.\nTo the three boundaries together, at 650 K and a quarter of a monolayer, the free energy of segregation is -0.12 eV. It would be -0.18 without the vibrations and thermal expansion, which are the learned potential's, on the structures that it relaxed.", "cells": [{"cell": "clean grain", "k_mesh": [6, 6, 6], "energy_eV": -754458.8097940629, "stress_GPa": [[-0.1881, 0.0, 0.0], [0.0, -0.1881, -0.0], [0.0, -0.0, -0.1881]], "total_site_moment_bohr_magnetons": 0.0, "start_made_by": "the ideal lattice", "start_angstrom": {"symbols": ["Pd", "Pd", "Pd", "Pd", "Pd", "Pd", "Pd", "Pd", "Pd", "Pd", "Pd", "Pd", "Pd", "Pd", "Pd", "Pd", "Pd", "Pd", "Pd", "Pd", "Pd", "Pd", "Pd", "Pd", "Pd", "Pd", "Pd", "Pd", "Pd", "Pd", "Pd", "Pd", "Pd", "Pd", "Pd", "Pd", "Pd", "Pd", "Pd", "Pd", "Pd", "Pd", "Pd", "Pd", "Pd", "Pd", "Pd", "Pd", "Pd", "Pd", "Pd", "Pd", "Pd", "Pd", "Pd", "Pd", "Pd", "Pd", "Pd", "Pd", "Pd", "Pd", "Pd", "Pd", "Pd", "Pd", "Pd", "Pd", "Pd", "Pd", "Pd", "Pd", "Pd", "Pd", "Pd", "Pd", "Pd", "Pd", "Pd", "Pd", "Pd", "Pd", "Pd", "Pd", "Pd", "Pd", "Pd", "Pd", "Pd", "Pd", "Pd", "Pd", "Pd", "Pd", "Pd", "Pd", "Pd", "Pd", "Pd", "Pd", "Pd", "Pd", "Pd", "Pd", "Pd", "Pd", "Pd", "Pd"], "cell": [[11.7243, 0.0, 0.0], [0.0, 11.7243, 0.0], [0.0, 0.0, 11.7243]], "positions": [[0.0, 0.0, 0.0], [0.0, 1.95405, 1.95405], [1.95405, 0.0, 1.95405], [1.95405, 1.95405, 0.0], [0.0, 0.0, 3.9081], [0.0, 1.95405, 5.86215], [1.95405, 0.0, 5.86215], [1.95405, 1.95405, 3.9081], [0.0, 0.0, 7.8162], [0.0, 1.95405, 9.77025], [1.95405, 0.0, 9.77025], [1.95405, 1.95405, 7.8162], [0.0, 3.9081, 0.0], [0.0, 5.86215, 1.95405], [1.95405, 3.9081, 1.95405], [1.95405, 5.86215, 0.0], [0.0, 3.9081, 3.9081], [0.0, 5.86215, 5.86215], [1.95405, 3.9081, 5.86215], [1.95405, 5.86215, 3.9081], [0.0, 3.9081, 7.8162], [0.0, 5.86215, 9.77025], [1.95405, 3.9081, 9.77025], [1.95405, 5.86215, 7.8162], [0.0, 7.8162, 0.0], [0.0, 9.77025, 1.95405], [1.95405, 7.8162, 1.95405], [1.95405, 9.77025, 0.0], [0.0, 7.8162, 3.9081], [0.0, 9.77025, 5.86215], [1.95405, 7.8162, 5.86215], [1.95405, 9.77025, 3.9081], [0.0, 7.8162, 7.8162], [0.0, 9.77025, 9.77025], [1.95405, 7.8162, 9.77025], [1.95405, 9.77025, 7.8162], [3.9081, 0.0, 0.0], [3.9081, 1.95405, 1.95405], [5.86215, 0.0, 1.95405], [5.86215, 1.95405, 0.0], [3.9081, 0.0, 3.9081], [3.9081, 1.95405, 5.86215], [5.86215, 0.0, 5.86215], [5.86215, 1.95405, 3.9081], [3.9081, 0.0, 7.8162], [3.9081, 1.95405, 9.77025], [5.86215, 0.0, 9.77025], [5.86215, 1.95405, 7.8162], [3.9081, 3.9081, 0.0], [3.9081, 5.86215, 1.95405], [5.86215, 3.9081, 1.95405], [5.86215, 5.86215, 0.0], [3.9081, 3.9081, 3.9081], [3.9081, 5.86215, 5.86215], [5.86215, 3.9081, 5.86215], [5.86215, 5.86215, 3.9081], [3.9081, 3.9081, 7.8162], [3.9081, 5.86215, 9.77025], [5.86215, 3.9081, 9.77025], [5.86215, 5.86215, 7.8162], [3.9081, 7.8162, 0.0], [3.9081, 9.77025, 1.95405], [5.86215, 7.8162, 1.95405], [5.86215, 9.77025, 0.0], [3.9081, 7.8162, 3.9081], [3.9081, 9.77025, 5.86215], [5.86215, 7.8162, 5.86215], [5.86215, 9.77025, 3.9081], [3.9081, 7.8162, 7.8162], [3.9081, 9.77025, 9.77025], [5.86215, 7.8162, 9.77025], [5.86215, 9.77025, 7.8162], [7.8162, 0.0, 0.0], [7.8162, 1.95405, 1.95405], [9.77025, 0.0, 1.95405], [9.77025, 1.95405, 0.0], [7.8162, 0.0, 3.9081], [7.8162, 1.95405, 5.86215], [9.77025, 0.0, 5.86215], [9.77025, 1.95405, 3.9081], [7.8162, 0.0, 7.8162], [7.8162, 1.95405, 9.77025], [9.77025, 0.0, 9.77025], [9.77025, 1.95405, 7.8162], [7.8162, 3.9081, 0.0], [7.8162, 5.86215, 1.95405], [9.77025, 3.9081, 1.95405], [9.77025, 5.86215, 0.0], [7.8162, 3.9081, 3.9081], [7.8162, 5.86215, 5.86215], [9.77025, 3.9081, 5.86215], [9.77025, 5.86215, 3.9081], [7.8162, 3.9081, 7.8162], [7.8162, 5.86215, 9.77025], [9.77025, 3.9081, 9.77025], [9.77025, 5.86215, 7.8162], [7.8162, 7.8162, 0.0], [7.8162, 9.77025, 1.95405], [9.77025, 7.8162, 1.95405], [9.77025, 9.77025, 0.0], [7.8162, 7.8162, 3.9081], [7.8162, 9.77025, 5.86215], [9.77025, 7.8162, 5.86215], [9.77025, 9.77025, 3.9081], [7.8162, 7.8162, 7.8162], [7.8162, 9.77025, 9.77025], [9.77025, 7.8162, 9.77025], [9.77025, 9.77025, 7.8162]]}, "relaxed_by_dft_angstrom": {"symbols": ["Pd", "Pd", "Pd", "Pd", "Pd", "Pd", "Pd", "Pd", "Pd", "Pd", "Pd", "Pd", "Pd", "Pd", "Pd", "Pd", "Pd", "Pd", "Pd", "Pd", "Pd", "Pd", "Pd", "Pd", "Pd", "Pd", "Pd", "Pd", "Pd", "Pd", "Pd", "Pd", "Pd", "Pd", "Pd", "Pd", "Pd", "Pd", "Pd", "Pd", "Pd", "Pd", "Pd", "Pd", "Pd", "Pd", "Pd", "Pd", "Pd", "Pd", "Pd", "Pd", "Pd", "Pd", "Pd", "Pd", "Pd", "Pd", "Pd", "Pd", "Pd", "Pd", "Pd", "Pd", "Pd", "Pd", "Pd", "Pd", "Pd", "Pd", "Pd", "Pd", "Pd", "Pd", "Pd", "Pd", "Pd", "Pd", "Pd", "Pd", "Pd", "Pd", "Pd", "Pd", "Pd", "Pd", "Pd", "Pd", "Pd", "Pd", "Pd", "Pd", "Pd", "Pd", "Pd", "Pd", "Pd", "Pd", "Pd", "Pd", "Pd", "Pd", "Pd", "Pd", "Pd", "Pd", "Pd", "Pd"], "cell": [[11.7243, 0.0, 0.0], [0.0, 11.7243, 0.0], [0.0, 0.0, 11.7243]], "positions": [[0.0, 0.0, 0.0], [0.0, 1.95405, 1.95405], [1.95405, 0.0, 1.95405], [1.95405, 1.95405, 0.0], [0.0, 0.0, 3.9081], [0.0, 1.95405, 5.86215], [1.95405, 0.0, 5.86215], [1.95405, 1.95405, 3.9081], [0.0, 0.0, 7.8162], [0.0, 1.95405, 9.77025], [1.95405, 0.0, 9.77025], [1.95405, 1.95405, 7.8162], [0.0, 3.9081, 0.0], [0.0, 5.86215, 1.95405], [1.95405, 3.9081, 1.95405], [1.95405, 5.86215, 0.0], [0.0, 3.9081, 3.9081], [0.0, 5.86215, 5.86215], [1.95405, 3.9081, 5.86215], [1.95405, 5.86215, 3.9081], [0.0, 3.9081, 7.8162], [0.0, 5.86215, 9.77025], [1.95405, 3.9081, 9.77025], [1.95405, 5.86215, 7.8162], [0.0, 7.8162, 0.0], [0.0, 9.77025, 1.95405], [1.95405, 7.8162, 1.95405], [1.95405, 9.77025, 0.0], [0.0, 7.8162, 3.9081], [0.0, 9.77025, 5.86215], [1.95405, 7.8162, 5.86215], [1.95405, 9.77025, 3.9081], [0.0, 7.8162, 7.8162], [0.0, 9.77025, 9.77025], [1.95405, 7.8162, 9.77025], [1.95405, 9.77025, 7.8162], [3.9081, 0.0, 0.0], [3.9081, 1.95405, 1.95405], [5.86215, 0.0, 1.95405], [5.86215, 1.95405, 0.0], [3.9081, 0.0, 3.9081], [3.9081, 1.95405, 5.86215], [5.86215, 0.0, 5.86215], [5.86215, 1.95405, 3.9081], [3.9081, 0.0, 7.8162], [3.9081, 1.95405, 9.77025], [5.86215, 0.0, 9.77025], [5.86215, 1.95405, 7.8162], [3.9081, 3.9081, 0.0], [3.9081, 5.86215, 1.95405], [5.86215, 3.9081, 1.95405], [5.86215, 5.86215, 0.0], [3.9081, 3.9081, 3.9081], [3.9081, 5.86215, 5.86215], [5.86215, 3.9081, 5.86215], [5.86215, 5.86215, 3.9081], [3.9081, 3.9081, 7.8162], [3.9081, 5.86215, 9.77025], [5.86215, 3.9081, 9.77025], [5.86215, 5.86215, 7.8162], [3.9081, 7.8162, 0.0], [3.9081, 9.77025, 1.95405], [5.86215, 7.8162, 1.95405], [5.86215, 9.77025, 0.0], [3.9081, 7.8162, 3.9081], [3.9081, 9.77025, 5.86215], [5.86215, 7.8162, 5.86215], [5.86215, 9.77025, 3.9081], [3.9081, 7.8162, 7.8162], [3.9081, 9.77025, 9.77025], [5.86215, 7.8162, 9.77025], [5.86215, 9.77025, 7.8162], [7.8162, 0.0, 0.0], [7.8162, 1.95405, 1.95405], [9.77025, 0.0, 1.95405], [9.77025, 1.95405, 0.0], [7.8162, 0.0, 3.9081], [7.8162, 1.95405, 5.86215], [9.77025, 0.0, 5.86215], [9.77025, 1.95405, 3.9081], [7.8162, 0.0, 7.8162], [7.8162, 1.95405, 9.77025], [9.77025, 0.0, 9.77025], [9.77025, 1.95405, 7.8162], [7.8162, 3.9081, 0.0], [7.8162, 5.86215, 1.95405], [9.77025, 3.9081, 1.95405], [9.77025, 5.86215, 0.0], [7.8162, 3.9081, 3.9081], [7.8162, 5.86215, 5.86215], [9.77025, 3.9081, 5.86215], [9.77025, 5.86215, 3.9081], [7.8162, 3.9081, 7.8162], [7.8162, 5.86215, 9.77025], [9.77025, 3.9081, 9.77025], [9.77025, 5.86215, 7.8162], [7.8162, 7.8162, 0.0], [7.8162, 9.77025, 1.95405], [9.77025, 7.8162, 1.95405], [9.77025, 9.77025, 0.0], [7.8162, 7.8162, 3.9081], [7.8162, 9.77025, 5.86215], [9.77025, 7.8162, 5.86215], [9.77025, 9.77025, 3.9081], [7.8162, 7.8162, 7.8162], [7.8162, 9.77025, 9.77025], [9.77025, 7.8162, 9.77025], [9.77025, 9.77025, 7.8162]]}}, {"cell": "grain with one Cd", "site": "in place of one Pd, 12 neighbours at 2.78 Å and the next at 3.91", "energy_from_the_grain_eV": 0.0, "k_mesh": [6, 6, 6], "energy_eV": -755742.4976188334, "stress_GPa": [[-0.5905, -0.0, 0.0], [-0.0, -0.5905, 0.0], [0.0, 0.0, -0.5905]], "total_site_moment_bohr_magnetons": 0.0, "start_made_by": "relaxation in the learned potential PET-OMat", "start_angstrom": {"symbols": ["Cd", "Pd", "Pd", "Pd", "Pd", "Pd", "Pd", "Pd", "Pd", "Pd", "Pd", "Pd", "Pd", "Pd", "Pd", "Pd", "Pd", "Pd", "Pd", "Pd", "Pd", "Pd", "Pd", "Pd", "Pd", "Pd", "Pd", "Pd", "Pd", "Pd", "Pd", "Pd", "Pd", "Pd", "Pd", "Pd", "Pd", "Pd", "Pd", "Pd", "Pd", "Pd", "Pd", "Pd", "Pd", "Pd", "Pd", "Pd", "Pd", "Pd", "Pd", "Pd", "Pd", "Pd", "Pd", "Pd", "Pd", "Pd", "Pd", "Pd", "Pd", "Pd", "Pd", "Pd", "Pd", "Pd", "Pd", "Pd", "Pd", "Pd", "Pd", "Pd", "Pd", "Pd", "Pd", "Pd", "Pd", "Pd", "Pd", "Pd", "Pd", "Pd", "Pd", "Pd", "Pd", "Pd", "Pd", "Pd", "Pd", "Pd", "Pd", "Pd", "Pd", "Pd", "Pd", "Pd", "Pd", "Pd", "Pd", "Pd", "Pd", "Pd", "Pd", "Pd", "Pd", "Pd", "Pd", "Pd"], "cell": [[11.7243, 0.0, 0.0], [0.0, 11.7243, 0.0], [0.0, 0.0, 11.7243]], "positions": [[0.001141, 0.002503, 0.005775], [0.001141, 1.974688, 1.97796], [1.973326, 0.002503, 1.97796], [1.973326, 1.974688, 0.005775], [0.001141, 0.002503, 3.917118], [0.001141, 1.958639, 5.867925], [1.957278, 0.002503, 5.867925], [1.957646, 1.959008, 3.918332], [0.001141, 0.002503, 7.818732], [0.001141, 1.974688, 9.75789], [1.973326, 0.002503, 9.75789], [1.957646, 1.959008, 7.817519], [0.001141, 3.913846, 0.005775], [0.001141, 5.864653, 1.961911], [1.957646, 3.91506, 1.96228], [1.957278, 5.864653, 0.005775], [0.001141, 3.921734, 3.925006], [0.001141, 5.864653, 5.867925], [1.958517, 3.912409, 5.867925], [1.958517, 5.864653, 3.915681], [0.001141, 3.921734, 7.810844], [0.001141, 5.864653, 9.773939], [1.957646, 3.91506, 9.77357], [1.958517, 5.864653, 7.820169], [0.001141, 7.81546, 0.005775], [0.001141, 9.754618, 1.97796], [1.957646, 7.814247, 1.96228], [1.973326, 9.754618, 0.005775], [0.001141, 7.807572, 3.925006], [0.001141, 9.770667, 5.867925], [1.958517, 7.816898, 5.867925], [1.957646, 9.770298, 3.918332], [0.001141, 7.807572, 7.810844], [0.001141, 9.754618, 9.75789], [1.957646, 7.814247, 9.77357], [1.957646, 9.770298, 7.817519], [3.912485, 0.002503, 0.005775], [3.913698, 1.959008, 1.96228], [5.863291, 0.002503, 1.961911], [5.863291, 1.958639, 0.005775], [3.920373, 0.002503, 3.925006], [3.911047, 1.959879, 5.867925], [5.863291, 0.002503, 5.867925], [5.863291, 1.959879, 3.915681], [3.920373, 0.002503, 7.810844], [3.913698, 1.959008, 9.77357], [5.863291, 0.002503, 9.773939], [5.863291, 1.959879, 7.820169], [3.920373, 3.921734, 0.005775], [3.911047, 5.864653, 1.963151], [5.863291, 3.912409, 1.963151], [5.863291, 5.864653, 0.005775], [3.909975, 3.911337, 3.914609], [3.911174, 5.864653, 5.867925], [5.863291, 3.912536, 5.867925], [5.863291, 5.864653, 3.915808], [3.909975, 3.911337, 7.821241], [3.911047, 5.864653, 9.772699], [5.863291, 3.912409, 9.772699], [5.863291, 5.864653, 7.820042], [3.920373, 7.807572, 0.005775], [3.913698, 9.770298, 1.96228], [5.863291, 7.816898, 1.963151], [5.863291, 9.770667, 0.005775], [3.909975, 7.817969, 3.914609], [3.911047, 9.769427, 5.867925], [5.863291, 7.81677, 5.867925], [5.863291, 9.769427, 3.915681], [3.909975, 7.817969, 7.821241], [3.913698, 9.770298, 9.77357], [5.863291, 7.816898, 9.772699], [5.863291, 9.769427, 7.820169], [7.814098, 0.002503, 0.005775], [7.812885, 1.959008, 1.96228], [9.753256, 0.002503, 1.97796], [9.753256, 1.974688, 0.005775], [7.80621, 0.002503, 3.925006], [7.815536, 1.959879, 5.867925], [9.769305, 0.002503, 5.867925], [9.768937, 1.959008, 3.918332], [7.80621, 0.002503, 7.810844], [7.812885, 1.959008, 9.77357], [9.753256, 0.002503, 9.75789], [9.768937, 1.959008, 7.817519], [7.80621, 3.921734, 0.005775], [7.815536, 5.864653, 1.963151], [9.768937, 3.91506, 1.96228], [9.769305, 5.864653, 0.005775], [7.816608, 3.911337, 3.914609], [7.815408, 5.864653, 5.867925], [9.768066, 3.912409, 5.867925], [9.768066, 5.864653, 3.915681], [7.816608, 3.911337, 7.821241], [7.815536, 5.864653, 9.772699], [9.768937, 3.91506, 9.77357], [9.768066, 5.864653, 7.820169], [7.80621, 7.807572, 0.005775], [7.812885, 9.770298, 1.96228], [9.768937, 7.814247, 1.96228], [9.753256, 9.754618, 0.005775], [7.816608, 7.817969, 3.914609], [7.815536, 9.769427, 5.867925], [9.768066, 7.816898, 5.867925], [9.768937, 9.770298, 3.918332], [7.816608, 7.817969, 7.821241], [7.812885, 9.770298, 9.77357], [9.768937, 7.814247, 9.77357], [9.768937, 9.770298, 7.817519]]}, "relaxed_by_dft_angstrom": {"symbols": ["Cd", "Pd", "Pd", "Pd", "Pd", "Pd", "Pd", "Pd", "Pd", "Pd", "Pd", "Pd", "Pd", "Pd", "Pd", "Pd", "Pd", "Pd", "Pd", "Pd", "Pd", "Pd", "Pd", "Pd", "Pd", "Pd", "Pd", "Pd", "Pd", "Pd", "Pd", "Pd", "Pd", "Pd", "Pd", "Pd", "Pd", "Pd", "Pd", "Pd", "Pd", "Pd", "Pd", "Pd", "Pd", "Pd", "Pd", "Pd", "Pd", "Pd", "Pd", "Pd", "Pd", "Pd", "Pd", "Pd", "Pd", "Pd", "Pd", "Pd", "Pd", "Pd", "Pd", "Pd", "Pd", "Pd", "Pd", "Pd", "Pd", "Pd", "Pd", "Pd", "Pd", "Pd", "Pd", "Pd", "Pd", "Pd", "Pd", "Pd", "Pd", "Pd", "Pd", "Pd", "Pd", "Pd", "Pd", "Pd", "Pd", "Pd", "Pd", "Pd", "Pd", "Pd", "Pd", "Pd", "Pd", "Pd", "Pd", "Pd", "Pd", "Pd", "Pd", "Pd", "Pd", "Pd", "Pd", "Pd"], "cell": [[11.7243, 0.0, 0.0], [0.0, 11.7243, 0.0], [0.0, 0.0, 11.7243]], "positions": [[0.001141, 0.002503, 0.005775], [0.001141, 1.970158, 1.973429], [1.968796, 0.002503, 1.973429], [1.968796, 1.970158, 0.005775], [0.001141, 0.002503, 3.91609], [0.001141, 1.95881, 5.867925], [1.957448, 0.002503, 5.867925], [1.956255, 1.957617, 3.916359], [0.001141, 0.002503, 7.81976], [0.001141, 1.970158, 9.762421], [1.968796, 0.002503, 9.762421], [1.956255, 1.957617, 7.819491], [0.001141, 3.912818, 0.005775], [0.001141, 5.864653, 1.962082], [1.956255, 3.913087, 1.960889], [1.957448, 5.864653, 0.005775], [0.001141, 3.920295, 3.923567], [0.001141, 5.864653, 5.867925], [1.95835, 3.912312, 5.867925], [1.95835, 5.864653, 3.915584], [0.001141, 3.920295, 7.812283], [0.001141, 5.864653, 9.773768], [1.956255, 3.913087, 9.774961], [1.95835, 5.864653, 7.820266], [0.001141, 7.816488, 0.005775], [0.001141, 9.759149, 1.973429], [1.956255, 7.816219, 1.960889], [1.968796, 9.759149, 0.005775], [0.001141, 7.809011, 3.923567], [0.001141, 9.770496, 5.867925], [1.95835, 7.816994, 5.867925], [1.956255, 9.771689, 3.916359], [0.001141, 7.809011, 7.812283], [0.001141, 9.759149, 9.762421], [1.956255, 7.816219, 9.774961], [1.956255, 9.771689, 7.819491], [3.911456, 0.002503, 0.005775], [3.911726, 1.957617, 1.960889], [5.863291, 0.002503, 1.962082], [5.863291, 1.95881, 0.005775], [3.918933, 0.002503, 3.923567], [3.910951, 1.959712, 5.867925], [5.863291, 0.002503, 5.867925], [5.863291, 1.959712, 3.915584], [3.918933, 0.002503, 7.812283], [3.911726, 1.957617, 9.774961], [5.863291, 0.002503, 9.773768], [5.863291, 1.959712, 7.820266], [3.918933, 3.920295, 0.005775], [3.910951, 5.864653, 1.962983], [5.863291, 3.912312, 1.962983], [5.863291, 5.864653, 0.005775], [3.908999, 3.910361, 3.913632], [3.911356, 5.864653, 5.867925], [5.863291, 3.912718, 5.867925], [5.863291, 5.864653, 3.91599], [3.908999, 3.910361, 7.822218], [3.910951, 5.864653, 9.772867], [5.863291, 3.912312, 9.772867], [5.863291, 5.864653, 7.81986], [3.918933, 7.809011, 0.005775], [3.911726, 9.771689, 1.960889], [5.863291, 7.816994, 1.962983], [5.863291, 9.770496, 0.005775], [3.908999, 7.818946, 3.913632], [3.910951, 9.769595, 5.867925], [5.863291, 7.816588, 5.867925], [5.863291, 9.769595, 3.915584], [3.908999, 7.818946, 7.822218], [3.911726, 9.771689, 9.774961], [5.863291, 7.816994, 9.772867], [5.863291, 9.769595, 7.820266], [7.815127, 0.002503, 0.005775], [7.814857, 1.957617, 1.960889], [9.757787, 0.002503, 1.973429], [9.757787, 1.970158, 0.005775], [7.807649, 0.002503, 3.923567], [7.815632, 1.959712, 5.867925], [9.769134, 0.002503, 5.867925], [9.770328, 1.957617, 3.916359], [7.807649, 0.002503, 7.812283], [7.814857, 1.957617, 9.774961], [9.757787, 0.002503, 9.762421], [9.770328, 1.957617, 7.819491], [7.807649, 3.920295, 0.005775], [7.815632, 5.864653, 1.962983], [9.770328, 3.913087, 1.960889], [9.769134, 5.864653, 0.005775], [7.817584, 3.910361, 3.913632], [7.815226, 5.864653, 5.867925], [9.768233, 3.912312, 5.867925], [9.768233, 5.864653, 3.915584], [7.817584, 3.910361, 7.822218], [7.815632, 5.864653, 9.772867], [9.770328, 3.913087, 9.774961], [9.768233, 5.864653, 7.820266], [7.807649, 7.809011, 0.005775], [7.814857, 9.771689, 1.960889], [9.770328, 7.816219, 1.960889], [9.757787, 9.759149, 0.005775], [7.817584, 7.818946, 3.913632], [7.815632, 9.769595, 5.867925], [9.768233, 7.816994, 5.867925], [9.770328, 9.771689, 3.916359], [7.817584, 7.818946, 7.822218], [7.814857, 9.771689, 9.774961], [9.770328, 7.816219, 9.774961], [9.770328, 9.771689, 7.819491]]}}, {"cell": "clean Σ5(210) tilt boundary", "k_mesh": [4, 4, 2], "energy_eV": -614736.0621304845, "stress_GPa": [[2.4553, -0.009, 0.0613], [-0.009, 2.2455, 0.0176], [0.0613, 0.0176, -0.5007]], "total_site_moment_bohr_magnetons": 0.0, "start_made_by": "relaxation in the learned potential PET-OMat", "start_angstrom": {"symbols": ["Pd", "Pd", "Pd", "Pd", "Pd", "Pd", "Pd", "Pd", "Pd", "Pd", "Pd", "Pd", "Pd", "Pd", "Pd", "Pd", "Pd", "Pd", "Pd", "Pd", "Pd", "Pd", "Pd", "Pd", "Pd", "Pd", "Pd", "Pd", "Pd", "Pd", "Pd", "Pd", "Pd", "Pd", "Pd", "Pd", "Pd", "Pd", "Pd", "Pd", "Pd", "Pd", "Pd", "Pd", "Pd", "Pd", "Pd", "Pd", "Pd", "Pd", "Pd", "Pd", "Pd", "Pd", "Pd", "Pd", "Pd", "Pd", "Pd", "Pd", "Pd", "Pd", "Pd", "Pd", "Pd", "Pd", "Pd", "Pd", "Pd", "Pd", "Pd", "Pd", "Pd", "Pd", "Pd", "Pd", "Pd", "Pd", "Pd", "Pd", "Pd", "Pd", "Pd", "Pd", "Pd", "Pd", "Pd", "Pd"], "cell": [[7.8162, 0.0, 0.0], [0.0, 8.738777, 0.0], [-1.921483, 1.092347, 19.982565]], "positions": [[0.003328, 1.117722, 15.437052], [1.962753, 2.862383, 16.657819], [0.008077, 4.580934, 17.268816], [0.009167, 1.916829, 18.228467], [1.964155, 3.718393, 19.146506], [5.872721, 1.090583, 19.993841], [1.932519, 1.739813, 0.858611], [3.887507, 3.541377, 1.77665], [3.888597, 0.877273, 2.736301], [1.933921, 2.595823, 3.347298], [1.939297, 8.709873, 4.568064], [1.952086, 2.765202, 14.203869], [3.906492, 4.481781, 13.620165], [-0.002989, 1.815455, 12.638717], [1.949822, 3.610019, 11.7161], [1.949211, 0.979267, 10.899016], [-0.005713, 2.729103, 10.002558], [1.947464, 4.47894, 9.1061], [1.946852, 1.848188, 8.289016], [3.899663, 3.642751, 7.3664], [-0.009818, 0.976425, 6.384951], [1.944588, 2.693004, 5.801248], [1.957378, 5.48711, 15.437052], [3.916803, 7.231772, 16.657819], [1.962127, 8.950322, 17.268816], [1.963217, 6.286218, 18.228467], [3.918205, 8.087782, 19.146506], [0.010571, 5.459971, 19.993841], [3.886569, 6.109202, 0.858611], [5.841557, 7.910766, 1.77665], [5.842647, 5.246661, 2.736301], [3.887971, 6.965212, 3.347298], [3.893347, 4.340485, 4.568064], [3.906136, 7.134591, 14.203869], [5.860542, 8.85117, 13.620165], [1.951061, 6.184844, 12.638717], [3.903872, 7.979407, 11.7161], [3.903261, 5.348656, 10.899016], [1.948337, 7.098492, 10.002558], [3.901514, 8.848328, 9.1061], [3.900902, 6.217576, 8.289016], [5.853713, 8.01214, 7.3664], [1.944232, 5.345814, 6.384951], [3.898638, 7.062393, 5.801248], [3.911428, 1.117722, 15.437052], [5.870853, 2.862383, 16.657819], [3.916177, 4.580934, 17.268816], [3.917267, 1.916829, 18.228467], [5.872255, 3.718393, 19.146506], [1.964621, 1.090583, 19.993841], [5.840619, 1.739813, 0.858611], [-0.020593, 3.541377, 1.77665], [-0.019503, 0.877273, 2.736301], [5.842021, 2.595823, 3.347298], [5.847397, 8.709873, 4.568064], [5.860186, 2.765202, 14.203869], [-0.001608, 4.481781, 13.620165], [3.905111, 1.815455, 12.638717], [5.857922, 3.610019, 11.7161], [5.857311, 0.979267, 10.899016], [3.902387, 2.729103, 10.002558], [5.855564, 4.47894, 9.1061], [5.854952, 1.848188, 8.289016], [-0.008437, 3.642751, 7.3664], [3.898282, 0.976425, 6.384951], [5.852688, 2.693004, 5.801248], [5.865478, 5.48711, 15.437052], [0.008703, 7.231772, 16.657819], [5.870227, 8.950322, 17.268816], [5.871317, 6.286218, 18.228467], [0.010105, 8.087782, 19.146506], [3.918671, 5.459971, 19.993841], [-0.021531, 6.109202, 0.858611], [1.933457, 7.910766, 1.77665], [1.934547, 5.246661, 2.736301], [-0.020129, 6.965212, 3.347298], [-0.014753, 4.340485, 4.568064], [-0.001964, 7.134591, 14.203869], [1.952442, 8.85117, 13.620165], [5.859161, 6.184844, 12.638717], [-0.004228, 7.979407, 11.7161], [-0.004839, 5.348656, 10.899016], [5.856437, 7.098492, 10.002558], [-0.006586, 8.848328, 9.1061], [-0.007198, 6.217576, 8.289016], [1.945613, 8.01214, 7.3664], [5.852332, 5.345814, 6.384951], [-0.009462, 7.062393, 5.801248]]}, "relaxed_by_dft_angstrom": {"symbols": ["Pd", "Pd", "Pd", "Pd", "Pd", "Pd", "Pd", "Pd", "Pd", "Pd", "Pd", "Pd", "Pd", "Pd", "Pd", "Pd", "Pd", "Pd", "Pd", "Pd", "Pd", "Pd", "Pd", "Pd", "Pd", "Pd", "Pd", "Pd", "Pd", "Pd", "Pd", "Pd", "Pd", "Pd", "Pd", "Pd", "Pd", "Pd", "Pd", "Pd", "Pd", "Pd", "Pd", "Pd", "Pd", "Pd", "Pd", "Pd", "Pd", "Pd", "Pd", "Pd", "Pd", "Pd", "Pd", "Pd", "Pd", "Pd", "Pd", "Pd", "Pd", "Pd", "Pd", "Pd", "Pd", "Pd", "Pd", "Pd", "Pd", "Pd", "Pd", "Pd", "Pd", "Pd", "Pd", "Pd", "Pd", "Pd", "Pd", "Pd", "Pd", "Pd", "Pd", "Pd", "Pd", "Pd", "Pd", "Pd"], "cell": [[7.8162, 0.0, 0.0], [0.0, 8.738777, 0.0], [-1.921483, 1.092347, 19.982565]], "positions": [[0.003328, 1.117722, 15.437052], [1.962753, 2.862383, 16.657819], [0.008077, 4.580934, 17.268816], [0.009167, 1.916829, 18.228467], [1.964155, 3.718393, 19.146506], [5.872721, 1.090583, 19.993841], [1.932519, 1.739813, 0.858611], [3.887507, 3.541377, 1.77665], [3.888597, 0.877273, 2.736301], [1.933921, 2.595823, 3.347298], [1.939297, 8.709873, 4.568064], [1.952086, 2.765202, 14.203869], [3.906492, 4.481781, 13.620165], [-0.002989, 1.815455, 12.638717], [1.949822, 3.610019, 11.7161], [1.949211, 0.979267, 10.899016], [-0.005713, 2.729103, 10.002558], [1.947464, 4.47894, 9.1061], [1.946852, 1.848188, 8.289016], [3.899663, 3.642751, 7.3664], [-0.009818, 0.976425, 6.384951], [1.944588, 2.693004, 5.801248], [1.957378, 5.48711, 15.437052], [3.916803, 7.231772, 16.657819], [1.962127, 8.950322, 17.268816], [1.963217, 6.286218, 18.228467], [3.918205, 8.087782, 19.146506], [0.010571, 5.459971, 19.993841], [3.886569, 6.109202, 0.858611], [5.841557, 7.910766, 1.77665], [5.842647, 5.246661, 2.736301], [3.887971, 6.965212, 3.347298], [3.893347, 4.340485, 4.568064], [3.906136, 7.134591, 14.203869], [5.860542, 8.85117, 13.620165], [1.951061, 6.184844, 12.638717], [3.903872, 7.979407, 11.7161], [3.903261, 5.348656, 10.899016], [1.948337, 7.098492, 10.002558], [3.901514, 8.848328, 9.1061], [3.900902, 6.217576, 8.289016], [5.853713, 8.01214, 7.3664], [1.944232, 5.345814, 6.384951], [3.898638, 7.062393, 5.801248], [3.911428, 1.117722, 15.437052], [5.870853, 2.862383, 16.657819], [3.916177, 4.580934, 17.268816], [3.917267, 1.916829, 18.228467], [5.872255, 3.718393, 19.146506], [1.964621, 1.090583, 19.993841], [5.840619, 1.739813, 0.858611], [-0.020593, 3.541377, 1.77665], [-0.019503, 0.877273, 2.736301], [5.842021, 2.595823, 3.347298], [5.847397, 8.709873, 4.568064], [5.860186, 2.765202, 14.203869], [-0.001608, 4.481781, 13.620165], [3.905111, 1.815455, 12.638717], [5.857922, 3.610019, 11.7161], [5.857311, 0.979267, 10.899016], [3.902387, 2.729103, 10.002558], [5.855564, 4.47894, 9.1061], [5.854952, 1.848188, 8.289016], [-0.008437, 3.642751, 7.3664], [3.898282, 0.976425, 6.384951], [5.852688, 2.693004, 5.801248], [5.865478, 5.48711, 15.437052], [0.008703, 7.231772, 16.657819], [5.870227, 8.950322, 17.268816], [5.871317, 6.286218, 18.228467], [0.010105, 8.087782, 19.146506], [3.918671, 5.459971, 19.993841], [-0.021531, 6.109202, 0.858611], [1.933457, 7.910766, 1.77665], [1.934547, 5.246661, 2.736301], [-0.020129, 6.965212, 3.347298], [-0.014753, 4.340485, 4.568064], [-0.001964, 7.134591, 14.203869], [1.952442, 8.85117, 13.620165], [5.859161, 6.184844, 12.638717], [-0.004228, 7.979407, 11.7161], [-0.004839, 5.348656, 10.899016], [5.856437, 7.098492, 10.002558], [-0.006586, 8.848328, 9.1061], [-0.007198, 6.217576, 8.289016], [1.945613, 8.01214, 7.3664], [5.852332, 5.345814, 6.384951], [-0.009462, 7.062393, 5.801248]]}}, {"cell": "Σ5(210) tilt boundary with one Cd", "site": "in place of one Pd, 0.0 Å from site 4, 12 neighbours at 2.86–2.96 Å and the next at 3.85", "energy_from_the_grain_eV": -0.278, "k_mesh": [4, 4, 2], "energy_eV": -616020.0287781238, "stress_GPa": [[1.9336, -0.0071, 0.0571], [-0.0071, 1.7997, -0.0029], [0.0571, -0.0029, -0.9043]], "total_site_moment_bohr_magnetons": 0.0, "start_made_by": "relaxation in the learned potential PET-OMat", "start_angstrom": {"symbols": ["Pd", "Pd", "Pd", "Pd", "Pd", "Pd", "Pd", "Pd", "Pd", "Pd", "Pd", "Pd", "Pd", "Pd", "Pd", "Pd", "Pd", "Pd", "Pd", "Pd", "Pd", "Pd", "Pd", "Pd", "Pd", "Pd", "Pd", "Pd", "Pd", "Pd", "Pd", "Pd", "Pd", "Pd", "Pd", "Pd", "Pd", "Pd", "Pd", "Pd", "Pd", "Pd", "Pd", "Pd", "Pd", "Pd", "Pd", "Pd", "Pd", "Pd", "Pd", "Pd", "Pd", "Pd", "Pd", "Pd", "Pd", "Pd", "Pd", "Pd", "Pd", "Pd", "Pd", "Pd", "Pd", "Pd", "Cd", "Pd", "Pd", "Pd", "Pd", "Pd", "Pd", "Pd", "Pd", "Pd", "Pd", "Pd", "Pd", "Pd", "Pd", "Pd", "Pd", "Pd", "Pd", "Pd", "Pd", "Pd"], "cell": [[7.8162, 0.0, 0.0], [0.0, 8.738777, 0.0], [-1.921483, 1.092347, 19.982565]], "positions": [[0.004346, 1.107969, 15.443742], [1.961971, 2.83229, 16.671165], [0.015699, 4.539934, 17.315338], [0.005884, 1.881016, 18.248409], [1.963879, 3.674524, 19.180333], [5.87281, 1.054186, 20.004978], [1.926943, 1.705878, 0.878845], [3.887279, 3.510496, 1.797318], [3.888919, 0.84969, 2.745515], [1.933514, 2.56734, 3.362451], [1.939162, 8.711707, 4.573125], [1.951162, 2.799491, 14.209828], [3.897196, 4.50594, 13.57709], [-0.005781, 1.846058, 12.635819], [1.95061, 3.630849, 11.699699], [1.949917, 1.00992, 10.890499], [-0.009655, 2.759706, 9.999242], [1.94836, 4.5118, 9.099389], [1.947207, 1.881575, 8.291534], [3.899644, 3.679319, 7.369147], [-0.010717, 1.015063, 6.378643], [1.944261, 2.729393, 5.810637], [1.956696, 5.475192, 15.440884], [3.877402, 7.203029, 16.676141], [1.961789, 8.94244, 17.297525], [1.962284, 6.244638, 18.260846], [3.91873, 8.053072, 19.164653], [0.008812, 5.427585, 20.019612], [3.886937, 6.077023, 0.877059], [5.843205, 7.878787, 1.79166], [5.842254, 5.219838, 2.752966], [3.886822, 6.93964, 3.35817], [3.892583, 4.342257, 4.576586], [3.868049, 7.17155, 14.197999], [5.861017, 8.860602, 13.623951], [1.951663, 6.211388, 12.618172], [3.905139, 8.01088, 11.70992], [3.905662, 5.381, 10.883724], [1.949319, 7.132686, 9.995587], [3.903472, 8.881902, 9.101259], [3.901021, 6.25249, 8.284588], [5.853476, 8.050402, 7.36373], [1.943722, 5.383934, 6.378112], [3.897111, 7.100691, 5.805447], [3.90999, 1.108446, 15.442952], [5.869181, 2.807526, 16.679843], [3.907202, 4.539819, 17.316612], [3.919115, 1.881062, 18.249197], [5.872492, 3.687227, 19.166924], [1.964891, 1.056322, 20.016129], [5.8467, 1.705979, 0.879294], [-0.020594, 3.512777, 1.797476], [-0.019977, 0.848667, 2.747141], [5.842137, 2.568387, 3.362669], [5.847, 8.711117, 4.572183], [5.860014, 2.776294, 14.203274], [0.007392, 4.506275, 13.576275], [3.908653, 1.846033, 12.636273], [5.8586, 3.643093, 11.713141], [5.858194, 1.007997, 10.899512], [3.908109, 2.759206, 9.999327], [5.856002, 4.513755, 9.09929], [5.855928, 1.88055, 8.290663], [-0.008364, 3.679246, 7.368861], [3.898695, 1.014694, 6.379427], [5.851273, 2.731229, 5.810425], [5.865123, 5.460144, 15.440126], [0.045356, 7.203982, 16.676377], [5.8688, 8.89374, 17.26954], [5.870511, 6.262512, 18.244708], [0.00933, 8.05314, 19.164748], [3.920821, 5.42731, 20.020323], [-0.021496, 6.07822, 0.879345], [1.931319, 7.879126, 1.791095], [1.93457, 5.218845, 2.751922], [-0.019407, 6.937538, 3.361418], [-0.014211, 4.340911, 4.57632], [0.036136, 7.171237, 14.197904], [1.95261, 8.910225, 13.598573], [5.859249, 6.229027, 12.633482], [-0.004026, 8.010758, 11.710177], [-0.005914, 5.381309, 10.883647], [5.857177, 7.133232, 9.99334], [-0.007298, 8.881667, 9.101205], [-0.00633, 6.252312, 8.284963], [1.945687, 8.050969, 7.366392], [5.851982, 5.384779, 6.378542], [-0.010056, 7.100982, 5.807063]]}, "relaxed_by_dft_angstrom": {"symbols": ["Pd", "Pd", "Pd", "Pd", "Pd", "Pd", "Pd", "Pd", "Pd", "Pd", "Pd", "Pd", "Pd", "Pd", "Pd", "Pd", "Pd", "Pd", "Pd", "Pd", "Pd", "Pd", "Pd", "Pd", "Pd", "Pd", "Pd", "Pd", "Pd", "Pd", "Pd", "Pd", "Pd", "Pd", "Pd", "Pd", "Pd", "Pd", "Pd", "Pd", "Pd", "Pd", "Pd", "Pd", "Pd", "Pd", "Pd", "Pd", "Pd", "Pd", "Pd", "Pd", "Pd", "Pd", "Pd", "Pd", "Pd", "Pd", "Pd", "Pd", "Pd", "Pd", "Pd", "Pd", "Pd", "Pd", "Cd", "Pd", "Pd", "Pd", "Pd", "Pd", "Pd", "Pd", "Pd", "Pd", "Pd", "Pd", "Pd", "Pd", "Pd", "Pd", "Pd", "Pd", "Pd", "Pd", "Pd", "Pd"], "cell": [[7.8162, 0.0, 0.0], [0.0, 8.738777, 0.0], [-1.921483, 1.092347, 19.982565]], "positions": [[0.004912, 1.113878, 15.444285], [1.962385, 2.835146, 16.671191], [0.013991, 4.542877, 17.309461], [0.005382, 1.884572, 18.249063], [1.963605, 3.675215, 19.180094], [5.872366, 1.05348, 20.006766], [1.92618, 1.703781, 0.879583], [3.887348, 3.508406, 1.796992], [3.888965, 0.845255, 2.754302], [1.932775, 2.563038, 3.361591], [1.940646, 8.709507, 4.571435], [1.950923, 2.795635, 14.204805], [3.897342, 4.504482, 13.58849], [-0.00719, 1.842529, 12.634127], [1.949737, 3.624851, 11.695312], [1.949096, 1.00131, 10.89284], [-0.010162, 2.759071, 9.997922], [1.947886, 4.520666, 9.096704], [1.947813, 1.890358, 8.293335], [3.901723, 3.687256, 7.370149], [-0.008332, 1.017281, 6.367978], [1.945546, 2.735792, 5.814554], [1.956266, 5.466797, 15.440893], [3.883392, 7.204239, 16.673456], [1.961263, 8.941936, 17.291524], [1.962683, 6.244564, 18.254076], [3.918753, 8.054127, 19.161091], [0.008789, 5.426067, 20.017139], [3.886416, 6.074947, 0.873294], [5.842917, 7.87693, 1.791432], [5.842609, 5.215545, 2.757102], [3.888063, 6.934529, 3.357285], [3.893506, 4.339274, 4.572957], [3.87141, 7.168359, 14.195331], [5.859852, 8.862909, 13.630955], [1.950556, 6.2046, 12.623108], [3.905412, 8.004852, 11.709526], [3.905571, 5.372431, 10.889847], [1.94852, 7.131352, 10.00137], [3.903173, 8.890771, 9.099194], [3.901856, 6.261451, 8.290352], [5.854164, 8.055798, 7.369384], [1.945078, 5.38773, 6.370519], [3.898574, 7.103348, 5.810991], [3.90775, 1.114076, 15.444438], [5.870535, 2.815432, 16.676779], [3.909135, 4.542677, 17.309649], [3.919946, 1.884419, 18.249045], [5.871792, 3.687364, 19.167204], [1.964243, 1.055751, 20.017004], [5.846247, 1.703745, 0.879226], [-0.020535, 3.51154, 1.796967], [-0.019391, 0.844216, 2.754708], [5.842829, 2.562778, 3.360742], [5.847938, 8.70746, 4.572187], [5.859245, 2.779249, 14.200597], [0.005942, 4.504194, 13.587459], [3.90833, 1.842878, 12.634264], [5.857689, 3.635969, 11.708385], [5.857288, 1.00107, 10.901384], [3.90727, 2.759195, 9.998066], [5.855888, 4.52295, 9.096049], [5.855357, 1.888714, 8.291958], [-0.009054, 3.686998, 7.370526], [3.898721, 1.017343, 6.367416], [5.853956, 2.734442, 5.812778], [5.864725, 5.463562, 15.440132], [0.040443, 7.204032, 16.67374], [5.869526, 8.900643, 17.269095], [5.870647, 6.259443, 18.237439], [0.008773, 8.054254, 19.161216], [3.919796, 5.42609, 20.017247], [-0.021836, 6.076247, 0.874377], [1.932064, 7.876964, 1.791456], [1.935298, 5.215931, 2.756156], [-0.020267, 6.932422, 3.359242], [-0.013047, 4.340213, 4.575106], [0.031214, 7.168347, 14.1955], [1.951878, 8.905101, 13.609778], [5.858609, 6.218655, 12.642111], [-0.006329, 8.004685, 11.709525], [-0.007223, 5.372318, 10.889901], [5.856614, 7.13219, 10.00063], [-0.007351, 8.890822, 9.099103], [-0.006842, 6.261528, 8.290468], [1.946685, 8.057066, 7.371725], [5.853359, 5.388097, 6.36503], [-0.007279, 7.104823, 5.811822]]}}, {"cell": "Σ5(210) tilt boundary with one Cd", "site": "in place of one Pd, 0.2 Å from site 3, 11 neighbours at 2.71–3.03 Å and the next at 3.47", "energy_from_the_grain_eV": -0.171, "k_mesh": [4, 4, 2], "energy_eV": -616019.9253275163, "stress_GPa": [[1.8882, -0.006, 0.06], [-0.006, 1.6464, -0.0623], [0.06, -0.0623, -0.6509]], "total_site_moment_bohr_magnetons": 0.0, "start_made_by": "relaxation in the learned potential PET-OMat", "start_angstrom": {"symbols": ["Pd", "Pd", "Pd", "Pd", "Pd", "Pd", "Pd", "Pd", "Pd", "Pd", "Pd", "Pd", "Cd", "Pd", "Pd", "Pd", "Pd", "Pd", "Pd", "Pd", "Pd", "Pd", "Pd", "Pd", "Pd", "Pd", "Pd", "Pd", "Pd", "Pd", "Pd", "Pd", "Pd", "Pd", "Pd", "Pd", "Pd", "Pd", "Pd", "Pd", "Pd", "Pd", "Pd", "Pd", "Pd", "Pd", "Pd", "Pd", "Pd", "Pd", "Pd", "Pd", "Pd", "Pd", "Pd", "Pd", "Pd", "Pd", "Pd", "Pd", "Pd", "Pd", "Pd", "Pd", "Pd", "Pd", "Pd", "Pd", "Pd", "Pd", "Pd", "Pd", "Pd", "Pd", "Pd", "Pd", "Pd", "Pd", "Pd", "Pd", "Pd", "Pd", "Pd", "Pd", "Pd", "Pd", "Pd", "Pd"], "cell": [[7.8162, 0.0, 0.0], [0.0, 8.738777, 0.0], [-1.921483, 1.092347, 19.982565]], "positions": [[0.003531, 1.058592, 15.461331], [1.9692, 2.963273, 16.649526], [0.008138, 4.668722, 17.302613], [0.008695, 2.010535, 18.221143], [1.966928, 3.810061, 19.150367], [5.873245, 1.185403, 20.000167], [1.933023, 1.828957, 0.856054], [3.888715, 3.632216, 1.77848], [3.888953, 0.965746, 2.747148], [1.935068, 2.681147, 3.341321], [1.938608, 8.724229, 4.573301], [1.864618, 2.629446, 14.207638], [3.909581, 4.379941, 13.830581], [-0.002918, 1.722245, 12.580349], [1.945888, 3.536326, 11.726839], [1.959654, 0.904233, 10.877797], [-0.006054, 2.654526, 9.981793], [1.951749, 4.401356, 9.113425], [1.951065, 1.779328, 8.276925], [3.899232, 3.573785, 7.363042], [-0.010063, 0.913017, 6.389347], [1.94361, 2.633286, 5.794255], [1.908186, 5.554226, 15.476556], [3.91652, 7.326623, 16.658076], [1.972358, 9.046874, 17.291569], [1.966193, 6.384191, 18.24457], [3.919104, 8.183827, 19.155378], [0.011403, 5.554136, 20.006456], [3.88863, 6.20296, 0.867721], [5.842918, 8.002672, 1.784097], [5.842965, 5.336096, 2.75236], [3.88837, 7.053589, 3.351692], [3.892693, 4.353461, 4.57227], [3.902593, 7.102888, 14.207796], [5.859678, 8.765363, 13.596432], [1.949068, 6.115601, 12.64151], [3.903446, 7.899368, 11.705796], [3.903479, 5.260988, 10.91938], [1.952801, 7.016305, 10.0004], [3.901499, 8.773781, 9.096109], [3.90072, 6.144152, 8.289271], [5.853014, 7.942736, 7.364236], [1.94394, 5.280611, 6.399878], [3.898452, 6.994916, 5.803281], [3.909345, 1.164613, 15.436932], [5.863858, 2.965709, 16.648834], [3.91532, 4.683951, 17.276736], [3.917816, 2.018665, 18.229928], [5.870678, 3.810399, 19.149846], [1.966017, 1.185557, 20.001068], [5.841856, 1.828874, 0.860603], [-0.020364, 3.632052, 1.778819], [-0.018779, 0.965796, 2.747433], [5.84254, 2.681453, 3.343694], [5.84809, 8.722445, 4.573393], [5.947234, 2.622014, 14.208261], [-0.005128, 4.422427, 13.64899], [3.904791, 1.745939, 12.647644], [5.86125, 3.5368, 11.728516], [5.846783, 0.904231, 10.879364], [3.902578, 2.656077, 10.005464], [5.851043, 4.401775, 9.113521], [5.850281, 1.779287, 8.277977], [-0.009038, 3.575545, 7.362193], [3.897297, 0.911882, 6.385548], [5.851902, 2.631693, 5.795685], [5.911499, 5.561069, 15.478673], [0.00867, 7.32146, 16.675339], [5.859655, 9.047089, 17.289493], [5.868143, 6.3847, 18.245351], [0.010612, 8.185229, 19.158796], [3.919605, 5.552749, 20.005147], [-0.021753, 6.202827, 0.868542], [1.933378, 8.003459, 1.783022], [1.935493, 5.336249, 2.750501], [-0.018933, 7.052085, 3.354137], [-0.014418, 4.353936, 4.572201], [-0.000429, 7.086825, 14.205747], [1.95131, 8.76938, 13.59365], [5.860224, 6.118225, 12.642392], [-0.004018, 7.900716, 11.694101], [-0.005354, 5.265869, 10.907791], [5.852186, 7.016857, 10.000528], [-0.006853, 8.775129, 9.096784], [-0.007425, 6.142207, 8.297183], [1.945476, 7.942328, 7.364155], [5.851776, 5.279688, 6.399289], [-0.010438, 6.995845, 5.807949]]}, "relaxed_by_dft_angstrom": {"symbols": ["Pd", "Pd", "Pd", "Pd", "Pd", "Pd", "Pd", "Pd", "Pd", "Pd", "Pd", "Pd", "Cd", "Pd", "Pd", "Pd", "Pd", "Pd", "Pd", "Pd", "Pd", "Pd", "Pd", "Pd", "Pd", "Pd", "Pd", "Pd", "Pd", "Pd", "Pd", "Pd", "Pd", "Pd", "Pd", "Pd", "Pd", "Pd", "Pd", "Pd", "Pd", "Pd", "Pd", "Pd", "Pd", "Pd", "Pd", "Pd", "Pd", "Pd", "Pd", "Pd", "Pd", "Pd", "Pd", "Pd", "Pd", "Pd", "Pd", "Pd", "Pd", "Pd", "Pd", "Pd", "Pd", "Pd", "Pd", "Pd", "Pd", "Pd", "Pd", "Pd", "Pd", "Pd", "Pd", "Pd", "Pd", "Pd", "Pd", "Pd", "Pd", "Pd", "Pd", "Pd", "Pd", "Pd", "Pd", "Pd"], "cell": [[7.8162, 0.0, 0.0], [0.0, 8.738777, 0.0], [-1.921483, 1.092347, 19.982565]], "positions": [[0.001827, 1.065923, 15.462813], [1.969851, 2.967904, 16.647488], [0.007569, 4.670785, 17.294104], [0.008995, 2.011763, 18.221457], [1.963028, 3.810632, 19.150331], [5.871121, 1.188274, 20.001425], [1.932314, 1.83118, 0.857867], [3.888347, 3.636929, 1.778303], [3.888679, 0.969528, 2.756909], [1.934351, 2.685169, 3.340909], [1.938344, 8.716956, 4.573572], [1.873623, 2.62321, 14.203595], [3.906997, 4.375957, 13.827552], [-0.003099, 1.729371, 12.578366], [1.949276, 3.533306, 11.723541], [1.959944, 0.900055, 10.880433], [-0.005781, 2.656412, 9.980247], [1.952137, 4.409134, 9.109117], [1.951057, 1.784375, 8.278634], [3.9001, 3.575543, 7.362673], [-0.009069, 0.909569, 6.37866], [1.945173, 2.628088, 5.798788], [1.918036, 5.550622, 15.475277], [3.91652, 7.325021, 16.663485], [1.973, 9.048735, 17.287582], [1.963824, 6.383149, 18.24285], [3.917874, 8.184478, 19.154695], [0.010403, 5.557133, 20.005233], [3.888012, 6.205587, 0.866808], [5.843104, 8.007905, 1.782876], [5.842647, 5.340349, 2.760008], [3.888262, 7.057218, 3.349112], [3.893626, 4.350344, 4.571538], [3.905379, 7.093175, 14.207767], [5.864578, 8.763967, 13.599152], [1.953202, 6.108021, 12.643975], [3.903078, 7.896229, 11.70659], [3.902992, 5.252056, 10.924805], [1.953524, 7.016119, 10.007127], [3.901541, 8.781123, 9.093382], [3.901371, 6.146791, 8.293568], [5.852391, 7.944878, 7.367628], [1.945709, 5.278733, 6.389149], [3.899901, 6.991752, 5.806428], [3.910117, 1.153081, 15.434718], [5.863188, 2.96783, 16.64775], [3.915391, 4.683092, 17.282585], [3.91677, 2.019633, 18.227597], [5.873048, 3.810799, 19.150148], [1.966164, 1.188229, 20.002141], [5.840967, 1.832946, 0.860179], [-0.020803, 3.637445, 1.778913], [-0.01877, 0.969562, 2.756747], [5.842322, 2.685529, 3.342769], [5.849763, 8.717811, 4.573527], [5.938332, 2.621795, 14.203661], [-0.002734, 4.415272, 13.646227], [3.904376, 1.747277, 12.641551], [5.857533, 3.532916, 11.723793], [5.845812, 0.899932, 10.880631], [3.902276, 2.65637, 10.003208], [5.851019, 4.408841, 9.109192], [5.851204, 1.784102, 8.279025], [-0.007775, 3.580008, 7.361202], [3.898806, 0.909796, 6.372674], [5.854421, 2.628365, 5.80004], [5.902225, 5.549928, 15.476326], [0.007674, 7.330493, 16.675842], [5.857559, 9.048981, 17.287824], [5.86984, 6.383247, 18.243548], [0.009927, 8.187829, 19.159216], [3.918784, 5.554517, 20.005741], [-0.022775, 6.20574, 0.867719], [1.932765, 8.006863, 1.781473], [1.935399, 5.339556, 2.75822], [-0.019502, 7.055222, 3.35373], [-0.013626, 4.353258, 4.572868], [-0.002719, 7.067091, 14.204617], [1.946305, 8.764262, 13.60016], [5.855638, 6.107975, 12.644065], [-0.004724, 7.900646, 11.695039], [-0.005314, 5.26028, 10.912472], [5.850832, 7.016211, 10.007271], [-0.006494, 8.781555, 9.094608], [-0.007008, 6.148672, 8.303141], [1.948118, 7.944785, 7.367689], [5.852417, 5.278975, 6.389124], [-0.00823, 6.992674, 5.814707]]}}, {"cell": "Σ5(210) tilt boundary with one Cd", "site": "in place of one Pd, 0.0 Å from site 6, 12 neighbours at 2.71–2.89 Å and the next at 3.72", "energy_from_the_grain_eV": -0.01, "k_mesh": [4, 4, 2], "energy_eV": -616019.7622087244, "stress_GPa": [[1.918, -0.0081, 0.0543], [-0.0081, 1.7625, -0.022], [0.0543, -0.022, -0.8048]], "total_site_moment_bohr_magnetons": 0.0, "start_made_by": "relaxation in the learned potential PET-OMat", "start_angstrom": {"symbols": ["Pd", "Pd", "Pd", "Pd", "Pd", "Pd", "Pd", "Pd", "Pd", "Pd", "Pd", "Pd", "Pd", "Cd", "Pd", "Pd", "Pd", "Pd", "Pd", "Pd", "Pd", "Pd", "Pd", "Pd", "Pd", "Pd", "Pd", "Pd", "Pd", "Pd", "Pd", "Pd", "Pd", "Pd", "Pd", "Pd", "Pd", "Pd", "Pd", "Pd", "Pd", "Pd", "Pd", "Pd", "Pd", "Pd", "Pd", "Pd", "Pd", "Pd", "Pd", "Pd", "Pd", "Pd", "Pd", "Pd", "Pd", "Pd", "Pd", "Pd", "Pd", "Pd", "Pd", "Pd", "Pd", "Pd", "Pd", "Pd", "Pd", "Pd", "Pd", "Pd", "Pd", "Pd", "Pd", "Pd", "Pd", "Pd", "Pd", "Pd", "Pd", "Pd", "Pd", "Pd", "Pd", "Pd", "Pd", "Pd"], "cell": [[7.8162, 0.0, 0.0], [0.0, 8.738777, 0.0], [-1.921483, 1.092347, 19.982565]], "positions": [[0.003553, 1.125663, 15.471934], [1.95434, 2.850569, 16.687426], [0.008345, 4.574258, 17.281239], [0.009878, 1.907892, 18.255667], [1.966342, 3.713081, 19.166309], [5.873296, 1.082591, 20.006476], [1.933781, 1.733996, 0.873628], [3.888474, 3.536956, 1.788361], [3.889268, 0.872459, 2.744314], [1.934481, 2.591272, 3.354508], [1.938291, 8.71086, 4.567483], [1.999985, 2.805611, 14.231948], [3.904944, 4.51545, 13.572329], [-0.005098, 1.830748, 12.672528], [1.962612, 3.628403, 11.711751], [1.965766, 0.974583, 10.885989], [-0.006127, 2.733311, 9.992988], [1.9448, 4.484555, 9.098975], [1.946624, 1.852558, 8.284442], [3.89977, 3.649852, 7.365638], [-0.009739, 0.987262, 6.378917], [1.944291, 2.703753, 5.803876], [1.955793, 5.486214, 15.445987], [3.917367, 7.228768, 16.668451], [1.959516, 8.938666, 17.285947], [1.966523, 6.274875, 18.237945], [3.919311, 8.078399, 19.157251], [0.011991, 5.452622, 20.004254], [3.888186, 6.100997, 0.866498], [5.842391, 7.903932, 1.784029], [5.843244, 5.241978, 2.742213], [3.889345, 6.959237, 3.351085], [3.893575, 4.341521, 4.569684], [3.903704, 7.101925, 14.215467], [5.821809, 8.862578, 13.660524], [1.934744, 6.209754, 12.636072], [3.903107, 7.986963, 11.722806], [3.902738, 5.375232, 10.881878], [1.945133, 7.10419, 9.995337], [3.901061, 8.844046, 9.08425], [3.901046, 6.220912, 8.280923], [5.856131, 8.018987, 7.360005], [1.944823, 5.355854, 6.376428], [3.897957, 7.07366, 5.801417], [3.909957, 1.12125, 15.465571], [5.880505, 2.850644, 16.687395], [3.916793, 4.570682, 17.275405], [3.917824, 1.908397, 18.245448], [5.872444, 3.713, 19.166249], [1.966785, 1.082664, 20.006913], [5.841835, 1.732746, 0.871353], [-0.020071, 3.536963, 1.787649], [-0.018837, 0.872495, 2.743276], [5.843009, 2.590426, 3.353558], [5.848502, 8.710962, 4.568182], [5.808079, 2.805475, 14.232816], [-0.003398, 4.515955, 13.65223], [3.90435, 1.828316, 12.637952], [5.843197, 3.62869, 11.712059], [5.839279, 0.974519, 10.885323], [3.90193, 2.735001, 9.996097], [5.857547, 4.484235, 9.099475], [5.854346, 1.852267, 8.284063], [-0.009122, 3.654715, 7.356605], [3.897743, 0.98649, 6.374609], [5.851766, 2.702754, 5.8031], [5.865437, 5.489286, 15.445931], [0.008752, 7.217555, 16.674125], [5.873496, 8.938888, 17.286418], [5.869115, 6.275188, 18.238711], [0.011396, 8.076913, 19.160688], [3.919892, 5.452785, 20.004385], [-0.020668, 6.101231, 0.866983], [1.934392, 7.904597, 1.784874], [1.935585, 5.242709, 2.742084], [-0.019739, 6.959506, 3.351499], [-0.014959, 4.341981, 4.567407], [-0.002694, 7.181548, 14.219522], [1.989076, 8.863939, 13.659606], [5.873175, 6.209974, 12.636916], [-0.004882, 7.981632, 11.713026], [-0.005829, 5.342534, 10.896566], [5.858875, 7.104519, 9.995821], [-0.006775, 8.853742, 9.101191], [-0.00782, 6.222274, 8.28567], [1.942765, 8.019158, 7.35983], [5.85165, 5.355593, 6.375688], [-0.009749, 7.07165, 5.802029]]}, "relaxed_by_dft_angstrom": {"symbols": ["Pd", "Pd", "Pd", "Pd", "Pd", "Pd", "Pd", "Pd", "Pd", "Pd", "Pd", "Pd", "Pd", "Cd", "Pd", "Pd", "Pd", "Pd", "Pd", "Pd", "Pd", "Pd", "Pd", "Pd", "Pd", "Pd", "Pd", "Pd", "Pd", "Pd", "Pd", "Pd", "Pd", "Pd", "Pd", "Pd", "Pd", "Pd", "Pd", "Pd", "Pd", "Pd", "Pd", "Pd", "Pd", "Pd", "Pd", "Pd", "Pd", "Pd", "Pd", "Pd", "Pd", "Pd", "Pd", "Pd", "Pd", "Pd", "Pd", "Pd", "Pd", "Pd", "Pd", "Pd", "Pd", "Pd", "Pd", "Pd", "Pd", "Pd", "Pd", "Pd", "Pd", "Pd", "Pd", "Pd", "Pd", "Pd", "Pd", "Pd", "Pd", "Pd", "Pd", "Pd", "Pd", "Pd", "Pd", "Pd"], "cell": [[7.8162, 0.0, 0.0], [0.0, 8.738777, 0.0], [-1.921483, 1.092347, 19.982565]], "positions": [[0.002641, 1.131424, 15.475015], [1.961808, 2.853695, 16.689843], [0.008034, 4.572889, 17.270498], [0.00946, 1.906514, 18.253677], [1.965032, 3.713562, 19.165967], [5.871794, 1.082278, 20.006317], [1.933112, 1.734415, 0.87309], [3.88796, 3.536899, 1.789022], [3.890153, 0.871189, 2.749458], [1.934889, 2.588856, 3.355968], [1.938901, 8.7094, 4.564784], [1.987737, 2.799635, 14.229338], [3.904561, 4.505638, 13.573567], [-0.004414, 1.823492, 12.669882], [1.959335, 3.620942, 11.71136], [1.964425, 0.970096, 10.895452], [-0.006278, 2.731815, 10.004548], [1.944343, 4.493691, 9.100457], [1.945268, 1.859757, 8.293583], [3.899801, 3.653664, 7.374478], [-0.00922, 0.988671, 6.366533], [1.946382, 2.704397, 5.81154], [1.956009, 5.484194, 15.444708], [3.916991, 7.228567, 16.662675], [1.961251, 8.939179, 17.281175], [1.963773, 6.273889, 18.2327], [3.918682, 8.074148, 19.153706], [0.011141, 5.452323, 20.002957], [3.886366, 6.099991, 0.863587], [5.842314, 7.903035, 1.780435], [5.843168, 5.240291, 2.747958], [3.888958, 6.958041, 3.348076], [3.894181, 4.342144, 4.572555], [3.90503, 7.096643, 14.202213], [5.824896, 8.863833, 13.670855], [1.933828, 6.205158, 12.630679], [3.902961, 7.987994, 11.719979], [3.902185, 5.372259, 10.884787], [1.944739, 7.109832, 9.993713], [3.901141, 8.853941, 9.078874], [3.900732, 6.230536, 8.28289], [5.85786, 8.025913, 7.358854], [1.945275, 5.355591, 6.368942], [3.899471, 7.07227, 5.804195], [3.910478, 1.120457, 15.463765], [5.872773, 2.85342, 16.689308], [3.916508, 4.573576, 17.277145], [3.917723, 1.904738, 18.247479], [5.872576, 3.713715, 19.16614], [1.966621, 1.082334, 20.006191], [5.841403, 1.734462, 0.872961], [-0.01939, 3.537381, 1.789568], [-0.019183, 0.871371, 2.748805], [5.842521, 2.590316, 3.356316], [5.849576, 8.709464, 4.565145], [5.820915, 2.800542, 14.22909], [-0.002645, 4.508741, 13.656298], [3.903781, 1.828373, 12.64414], [5.84604, 3.621009, 11.711053], [5.840348, 0.970381, 10.895238], [3.901669, 2.735323, 10.00418], [5.857857, 4.493757, 9.100306], [5.856454, 1.859853, 8.293526], [-0.008253, 3.657158, 7.366235], [3.898485, 0.98664, 6.362875], [5.852185, 2.703838, 5.811889], [5.864985, 5.485095, 15.444841], [0.009381, 7.22461, 16.667477], [5.871179, 8.938995, 17.281308], [5.871458, 6.274023, 18.232783], [0.010454, 8.076139, 19.155389], [3.919272, 5.453261, 20.004894], [-0.020197, 6.100123, 0.864067], [1.934114, 7.904192, 1.781571], [1.93577, 5.240349, 2.748782], [-0.019936, 6.957186, 3.348676], [-0.013608, 4.339586, 4.570017], [-0.003871, 7.174986, 14.208679], [1.98584, 8.863296, 13.671309], [5.87391, 6.204644, 12.630679], [-0.005446, 7.98238, 11.708839], [-0.00567, 5.338831, 10.899176], [5.858775, 7.109901, 9.993795], [-0.006861, 8.862935, 9.099329], [-0.007275, 6.230155, 8.287743], [1.941722, 8.025875, 7.358604], [5.852193, 5.355308, 6.368594], [-0.008982, 7.071433, 5.804377]]}}, {"cell": "clean Σ9(221) tilt boundary", "k_mesh": [4, 4, 2], "energy_eV": -670623.1949823946, "stress_GPa": [[1.4037, -0.0, 0.0], [-0.0, 0.1951, 0.0384], [0.0, 0.0384, -0.5038]], "total_site_moment_bohr_magnetons": 0.0, "start_made_by": "relaxation in the learned potential PET-OMat", "start_angstrom": {"symbols": ["Pd", "Pd", "Pd", "Pd", "Pd", "Pd", "Pd", "Pd", "Pd", "Pd", "Pd", "Pd", "Pd", "Pd", "Pd", "Pd", "Pd", "Pd", "Pd", "Pd", "Pd", "Pd", "Pd", "Pd", "Pd", "Pd", "Pd", "Pd", "Pd", "Pd", "Pd", "Pd", "Pd", "Pd", "Pd", "Pd", "Pd", "Pd", "Pd", "Pd", "Pd", "Pd", "Pd", "Pd", "Pd", "Pd", "Pd", "Pd", "Pd", "Pd", "Pd", "Pd", "Pd", "Pd", "Pd", "Pd", "Pd", "Pd", "Pd", "Pd", "Pd", "Pd", "Pd", "Pd", "Pd", "Pd", "Pd", "Pd", "Pd", "Pd", "Pd", "Pd", "Pd", "Pd", "Pd", "Pd", "Pd", "Pd", "Pd", "Pd", "Pd", "Pd", "Pd", "Pd", "Pd", "Pd", "Pd", "Pd", "Pd", "Pd", "Pd", "Pd", "Pd", "Pd", "Pd", "Pd"], "cell": [[8.290332, -0.0, -0.0], [0.0, 8.290332, -0.0], [-0.0, -0.829033, 21.45435]], "positions": [[0.69527, 4.89909, 16.166344], [2.076992, 0.810396, 17.327598], [0.69527, 3.049759, 17.936848], [2.076992, 5.432188, 18.452861], [0.69527, -0.615009, 19.150473], [2.076992, 1.679706, 19.903802], [0.69527, 4.024888, 20.475578], [2.076992, 6.334565, 21.094363], [0.69527, 1.134048, 0.386601], [2.076992, 3.443725, 1.005386], [0.69527, 5.788907, 1.577162], [2.076992, 8.083622, 2.330491], [0.69527, 2.036425, 3.028103], [2.076992, 4.418855, 3.544117], [0.69527, 6.658217, 4.153366], [2.076992, 2.569524, 5.31462], [2.076992, 7.167087, 15.620691], [0.69527, 1.235042, 15.027738], [2.076992, 3.478372, 14.340976], [0.69527, 5.801239, 13.632337], [2.076992, -0.168265, 13.031997], [0.69527, 2.124905, 12.386437], [2.076992, 4.421318, 11.703993], [0.69527, 6.730437, 11.05559], [2.076992, 0.738176, 10.425375], [0.69527, 3.047296, 9.776971], [2.076992, 5.343708, 9.094527], [0.69527, 7.636878, 8.448967], [2.076992, 1.667375, 7.848627], [0.69527, 3.990242, 7.139988], [2.076992, 6.233572, 6.453226], [0.69527, 0.301526, 5.860273], [3.458714, 4.89909, 16.166344], [4.840436, 0.810396, 17.327598], [3.458714, 3.049759, 17.936848], [4.840436, 5.432188, 18.452861], [3.458714, -0.615009, 19.150473], [4.840436, 1.679706, 19.903802], [3.458714, 4.024888, 20.475578], [4.840436, 6.334565, 21.094363], [3.458714, 1.134048, 0.386601], [4.840436, 3.443725, 1.005386], [3.458714, 5.788907, 1.577162], [4.840436, 8.083622, 2.330491], [3.458714, 2.036425, 3.028103], [4.840436, 4.418855, 3.544117], [3.458714, 6.658217, 4.153366], [4.840436, 2.569524, 5.31462], [4.840436, 7.167087, 15.620691], [3.458714, 1.235042, 15.027738], [4.840436, 3.478372, 14.340976], [3.458714, 5.801239, 13.632337], [4.840436, -0.168265, 13.031997], [3.458714, 2.124905, 12.386437], [4.840436, 4.421318, 11.703993], [3.458714, 6.730437, 11.05559], [4.840436, 0.738176, 10.425375], [3.458714, 3.047296, 9.776971], [4.840436, 5.343708, 9.094527], [3.458714, 7.636878, 8.448967], [4.840436, 1.667375, 7.848627], [3.458714, 3.990242, 7.139988], [4.840436, 6.233572, 6.453226], [3.458714, 0.301526, 5.860273], [6.222158, 4.89909, 16.166344], [7.60388, 0.810396, 17.327598], [6.222158, 3.049759, 17.936848], [7.60388, 5.432188, 18.452861], [6.222158, -0.615009, 19.150473], [7.60388, 1.679706, 19.903802], [6.222158, 4.024888, 20.475578], [7.60388, 6.334565, 21.094363], [6.222158, 1.134048, 0.386601], [7.60388, 3.443725, 1.005386], [6.222158, 5.788907, 1.577162], [7.60388, 8.083622, 2.330491], [6.222158, 2.036425, 3.028103], [7.60388, 4.418855, 3.544117], [6.222158, 6.658217, 4.153366], [7.60388, 2.569524, 5.31462], [7.60388, 7.167087, 15.620691], [6.222158, 1.235042, 15.027738], [7.60388, 3.478372, 14.340976], [6.222158, 5.801239, 13.632337], [7.60388, -0.168265, 13.031997], [6.222158, 2.124905, 12.386437], [7.60388, 4.421318, 11.703993], [6.222158, 6.730437, 11.05559], [7.60388, 0.738176, 10.425375], [6.222158, 3.047296, 9.776971], [7.60388, 5.343708, 9.094527], [6.222158, 7.636878, 8.448967], [7.60388, 1.667375, 7.848627], [6.222158, 3.990242, 7.139988], [7.60388, 6.233572, 6.453226], [6.222158, 0.301526, 5.860273]]}, "relaxed_by_dft_angstrom": {"symbols": ["Pd", "Pd", "Pd", "Pd", "Pd", "Pd", "Pd", "Pd", "Pd", "Pd", "Pd", "Pd", "Pd", "Pd", "Pd", "Pd", "Pd", "Pd", "Pd", "Pd", "Pd", "Pd", "Pd", "Pd", "Pd", "Pd", "Pd", "Pd", "Pd", "Pd", "Pd", "Pd", "Pd", "Pd", "Pd", "Pd", "Pd", "Pd", "Pd", "Pd", "Pd", "Pd", "Pd", "Pd", "Pd", "Pd", "Pd", "Pd", "Pd", "Pd", "Pd", "Pd", "Pd", "Pd", "Pd", "Pd", "Pd", "Pd", "Pd", "Pd", "Pd", "Pd", "Pd", "Pd", "Pd", "Pd", "Pd", "Pd", "Pd", "Pd", "Pd", "Pd", "Pd", "Pd", "Pd", "Pd", "Pd", "Pd", "Pd", "Pd", "Pd", "Pd", "Pd", "Pd", "Pd", "Pd", "Pd", "Pd", "Pd", "Pd", "Pd", "Pd", "Pd", "Pd", "Pd", "Pd"], "cell": [[8.290332, 0.0, 0.0], [0.0, 8.290332, 0.0], [0.0, -0.829033, 21.45435]], "positions": [[0.69527, 4.89909, 16.166344], [2.076992, 0.810396, 17.327598], [0.69527, 3.049759, 17.936848], [2.076992, 5.432188, 18.452861], [0.69527, -0.615009, 19.150473], [2.076992, 1.679706, 19.903802], [0.69527, 4.024888, 20.475578], [2.076992, 6.334565, 21.094363], [0.69527, 1.134048, 0.386601], [2.076992, 3.443725, 1.005386], [0.69527, 5.788907, 1.577162], [2.076992, 8.083622, 2.330491], [0.69527, 2.036425, 3.028103], [2.076992, 4.418855, 3.544117], [0.69527, 6.658217, 4.153366], [2.076992, 2.569524, 5.31462], [2.076992, 7.167087, 15.620691], [0.69527, 1.235042, 15.027738], [2.076992, 3.478372, 14.340976], [0.69527, 5.801239, 13.632337], [2.076992, -0.168265, 13.031997], [0.69527, 2.124905, 12.386437], [2.076992, 4.421318, 11.703993], [0.69527, 6.730437, 11.05559], [2.076992, 0.738176, 10.425375], [0.69527, 3.047296, 9.776971], [2.076992, 5.343708, 9.094527], [0.69527, 7.636878, 8.448967], [2.076992, 1.667375, 7.848627], [0.69527, 3.990242, 7.139988], [2.076992, 6.233572, 6.453226], [0.69527, 0.301526, 5.860273], [3.458714, 4.89909, 16.166344], [4.840436, 0.810396, 17.327598], [3.458714, 3.049759, 17.936848], [4.840436, 5.432188, 18.452861], [3.458714, -0.615009, 19.150473], [4.840436, 1.679706, 19.903802], [3.458714, 4.024888, 20.475578], [4.840436, 6.334565, 21.094363], [3.458714, 1.134048, 0.386601], [4.840436, 3.443725, 1.005386], [3.458714, 5.788907, 1.577162], [4.840436, 8.083622, 2.330491], [3.458714, 2.036425, 3.028103], [4.840436, 4.418855, 3.544117], [3.458714, 6.658217, 4.153366], [4.840436, 2.569524, 5.31462], [4.840436, 7.167087, 15.620691], [3.458714, 1.235042, 15.027738], [4.840436, 3.478372, 14.340976], [3.458714, 5.801239, 13.632337], [4.840436, -0.168265, 13.031997], [3.458714, 2.124905, 12.386437], [4.840436, 4.421318, 11.703993], [3.458714, 6.730437, 11.05559], [4.840436, 0.738176, 10.425375], [3.458714, 3.047296, 9.776971], [4.840436, 5.343708, 9.094527], [3.458714, 7.636878, 8.448967], [4.840436, 1.667375, 7.848627], [3.458714, 3.990242, 7.139988], [4.840436, 6.233572, 6.453226], [3.458714, 0.301526, 5.860273], [6.222158, 4.89909, 16.166344], [7.60388, 0.810396, 17.327598], [6.222158, 3.049759, 17.936848], [7.60388, 5.432188, 18.452861], [6.222158, -0.615009, 19.150473], [7.60388, 1.679706, 19.903802], [6.222158, 4.024888, 20.475578], [7.60388, 6.334565, 21.094363], [6.222158, 1.134048, 0.386601], [7.60388, 3.443725, 1.005386], [6.222158, 5.788907, 1.577162], [7.60388, 8.083622, 2.330491], [6.222158, 2.036425, 3.028103], [7.60388, 4.418855, 3.544117], [6.222158, 6.658217, 4.153366], [7.60388, 2.569524, 5.31462], [7.60388, 7.167087, 15.620691], [6.222158, 1.235042, 15.027738], [7.60388, 3.478372, 14.340976], [6.222158, 5.801239, 13.632337], [7.60388, -0.168265, 13.031997], [6.222158, 2.124905, 12.386437], [7.60388, 4.421318, 11.703993], [6.222158, 6.730437, 11.05559], [7.60388, 0.738176, 10.425375], [6.222158, 3.047296, 9.776971], [7.60388, 5.343708, 9.094527], [6.222158, 7.636878, 8.448967], [7.60388, 1.667375, 7.848627], [6.222158, 3.990242, 7.139988], [7.60388, 6.233572, 6.453226], [6.222158, 0.301526, 5.860273]]}}, {"cell": "Σ9(221) tilt boundary with one Cd", "site": "in place of one Pd, 0.2 Å from site 3, with like sites only 2.76 Å apart, 11 neighbours at 2.63–3.10 Å and the next at 3.65", "energy_from_the_grain_eV": -0.095, "k_mesh": [4, 4, 2], "energy_eV": -671906.9786063295, "stress_GPa": [[0.9388, -0.0, 0.0], [-0.0, -0.1724, -0.14], [0.0, -0.14, -0.8951]], "total_site_moment_bohr_magnetons": 0.0, "start_made_by": "relaxation in the learned potential PET-OMat", "start_angstrom": {"symbols": ["Pd", "Pd", "Pd", "Pd", "Pd", "Pd", "Pd", "Pd", "Pd", "Pd", "Pd", "Pd", "Pd", "Pd", "Pd", "Pd", "Pd", "Pd", "Pd", "Pd", "Pd", "Pd", "Pd", "Pd", "Pd", "Pd", "Pd", "Pd", "Pd", "Pd", "Pd", "Pd", "Pd", "Pd", "Pd", "Pd", "Pd", "Pd", "Pd", "Pd", "Pd", "Pd", "Pd", "Pd", "Pd", "Pd", "Pd", "Pd", "Pd", "Pd", "Pd", "Pd", "Pd", "Pd", "Pd", "Pd", "Pd", "Pd", "Pd", "Pd", "Pd", "Pd", "Pd", "Pd", "Pd", "Pd", "Pd", "Pd", "Pd", "Pd", "Pd", "Pd", "Pd", "Pd", "Pd", "Pd", "Pd", "Pd", "Pd", "Pd", "Cd", "Pd", "Pd", "Pd", "Pd", "Pd", "Pd", "Pd", "Pd", "Pd", "Pd", "Pd", "Pd", "Pd", "Pd", "Pd"], "cell": [[8.290332, 0.0, 0.0], [0.0, 8.290332, 0.0], [0.0, -0.829033, 21.45435]], "positions": [[0.717209, 4.787357, 16.141237], [2.072214, 0.866174, 17.320788], [0.72263, 3.112906, 18.038722], [2.079464, 5.501574, 18.413559], [0.686637, -0.562852, 19.13101], [2.08195, 1.707442, 19.933748], [0.699821, 4.080713, 20.513105], [2.077953, 6.38095, 21.084229], [0.697047, 1.163713, 0.400085], [2.079937, 3.477468, 1.020264], [0.695803, 5.82834, 1.587555], [2.077958, 8.11219, 2.338194], [0.696864, 2.062451, 3.035908], [2.078358, 4.440578, 3.55478], [0.696261, 6.678753, 4.155065], [2.077765, 2.575027, 5.316036], [2.09288, 7.13294, 15.660666], [0.703516, 1.198116, 15.01859], [2.088155, 3.438885, 14.290884], [0.695624, 5.772498, 13.647343], [2.077813, -0.205689, 13.03919], [0.695002, 2.080062, 12.369908], [2.079253, 4.396129, 11.690541], [0.695241, 6.708823, 11.066755], [2.076398, 0.709542, 10.413838], [0.695317, 3.026956, 9.773786], [2.077238, 5.331075, 9.093946], [0.695798, 7.619869, 8.445753], [2.077364, 1.656907, 7.844603], [0.695831, 3.985298, 7.144018], [2.078123, 6.226843, 6.44742], [0.696806, 0.304746, 5.864856], [3.459658, 4.837297, 16.136974], [4.847103, 0.866174, 17.320788], [3.459658, 3.083348, 17.979128], [4.839852, 5.501574, 18.413559], [3.459658, -0.563938, 19.141863], [4.837366, 1.707442, 19.933748], [3.459658, 4.076761, 20.477588], [4.841363, 6.38095, 21.084229], [3.459658, 1.161384, 0.400417], [4.839379, 3.477468, 1.020264], [3.459658, 5.823916, 1.575283], [4.841358, 8.11219, 2.338194], [3.459658, 2.061731, 3.033299], [4.840958, 4.440578, 3.55478], [3.459658, 6.676703, 4.150338], [4.841552, 2.575027, 5.316036], [4.826436, 7.13294, 15.660666], [3.459658, 1.194927, 15.01161], [4.831161, 3.438885, 14.290884], [3.459658, 5.780855, 13.630375], [4.841503, -0.205689, 13.03919], [3.459658, 2.082279, 12.357146], [4.840063, 4.396129, 11.690541], [3.459658, 6.709652, 11.052638], [4.842919, 0.709542, 10.413838], [3.459658, 3.026393, 9.764825], [4.842078, 5.331075, 9.093946], [3.459658, 7.621741, 8.440768], [4.841952, 1.656907, 7.844603], [3.459658, 3.985419, 7.139716], [4.841194, 6.226843, 6.44742], [3.459658, 0.304769, 5.860113], [6.202108, 4.787357, 16.141237], [7.604824, 0.991421, 17.343904], [6.196686, 3.112906, 18.038722], [7.604824, 5.464095, 18.438732], [6.232679, -0.562852, 19.13101], [7.604824, 1.719251, 19.948053], [6.219496, 4.080713, 20.513105], [7.604824, 6.38487, 21.087627], [6.22227, 1.163713, 0.400085], [7.604824, 3.477968, 1.032407], [6.223513, 5.82834, 1.587555], [7.604824, 8.115279, 2.340983], [6.222452, 2.062451, 3.035908], [7.604824, 4.441108, 3.564468], [6.223055, 6.678753, 4.155065], [7.604824, 2.571885, 5.319895], [7.604824, 7.111102, 15.833278], [6.215801, 1.198116, 15.01859], [7.604824, 3.428991, 14.315355], [6.223693, 5.772498, 13.647343], [7.604824, -0.210575, 13.061934], [6.224314, 2.080062, 12.369908], [7.604824, 4.394557, 11.706352], [6.224075, 6.708823, 11.066755], [7.604824, 0.709342, 10.416058], [6.223999, 3.026956, 9.773786], [7.604824, 5.330337, 9.102474], [6.223519, 7.619869, 8.445753], [7.604824, 1.656456, 7.847556], [6.223486, 3.985298, 7.144018], [7.604824, 6.226596, 6.45113], [6.22251, 0.304746, 5.864856]]}, "relaxed_by_dft_angstrom": {"symbols": ["Pd", "Pd", "Pd", "Pd", "Pd", "Pd", "Pd", "Pd", "Pd", "Pd", "Pd", "Pd", "Pd", "Pd", "Pd", "Pd", "Pd", "Pd", "Pd", "Pd", "Pd", "Pd", "Pd", "Pd", "Pd", "Pd", "Pd", "Pd", "Pd", "Pd", "Pd", "Pd", "Pd", "Pd", "Pd", "Pd", "Pd", "Pd", "Pd", "Pd", "Pd", "Pd", "Pd", "Pd", "Pd", "Pd", "Pd", "Pd", "Pd", "Pd", "Pd", "Pd", "Pd", "Pd", "Pd", "Pd", "Pd", "Pd", "Pd", "Pd", "Pd", "Pd", "Pd", "Pd", "Pd", "Pd", "Pd", "Pd", "Pd", "Pd", "Pd", "Pd", "Pd", "Pd", "Pd", "Pd", "Pd", "Pd", "Pd", "Pd", "Cd", "Pd", "Pd", "Pd", "Pd", "Pd", "Pd", "Pd", "Pd", "Pd", "Pd", "Pd", "Pd", "Pd", "Pd", "Pd"], "cell": [[8.290332, 0.0, 0.0], [0.0, 8.290332, 0.0], [0.0, -0.829033, 21.45435]], "positions": [[0.718012, 4.796164, 16.14365], [2.074136, 0.845656, 17.325866], [0.715925, 3.094589, 18.021638], [2.081803, 5.485252, 18.420729], [0.690238, -0.575151, 19.139021], [2.080354, 1.706802, 19.930294], [0.698659, 4.075344, 20.503361], [2.078482, 6.37497, 21.091178], [0.698141, 1.165796, 0.397027], [2.079058, 3.480446, 1.022995], [0.695716, 5.828242, 1.583795], [2.07855, 8.122555, 2.332841], [0.696645, 2.073086, 3.040893], [2.077496, 4.45127, 3.562177], [0.696619, 6.698587, 4.147158], [2.078331, 2.576108, 5.318944], [2.086213, 7.137203, 15.641632], [0.701584, 1.197858, 15.026244], [2.088785, 3.446437, 14.294202], [0.692498, 5.774494, 13.64207], [2.076656, -0.200443, 13.032809], [0.6948, 2.084762, 12.378277], [2.079474, 4.396892, 11.690554], [0.69373, 6.705206, 11.061263], [2.077344, 0.713161, 10.423776], [0.695196, 3.024682, 9.772772], [2.076528, 5.32798, 9.088371], [0.69564, 7.617032, 8.450583], [2.077252, 1.6537, 7.85009], [0.695426, 3.983995, 7.147045], [2.07724, 6.227394, 6.438152], [0.696073, 0.308699, 5.873879], [3.459658, 4.853765, 16.140855], [4.84518, 0.845656, 17.325866], [3.459658, 3.070091, 17.965343], [4.837513, 5.485252, 18.420729], [3.459658, -0.573996, 19.14688], [4.838962, 1.706802, 19.930294], [3.459658, 4.069758, 20.474145], [4.840834, 6.37497, 21.091178], [3.459658, 1.165107, 0.394444], [4.840258, 3.480446, 1.022995], [3.459658, 5.823489, 1.575959], [4.840766, 8.122555, 2.332841], [3.459658, 2.075842, 3.035343], [4.84182, 4.45127, 3.562177], [3.459658, 6.695523, 4.143397], [4.840985, 2.576108, 5.318944], [4.833104, 7.137203, 15.641632], [3.459658, 1.200322, 15.018587], [4.830531, 3.446437, 14.294202], [3.459658, 5.787473, 13.623122], [4.842661, -0.200443, 13.032809], [3.459658, 2.089884, 12.363531], [4.839842, 4.396892, 11.690554], [3.459658, 6.706104, 11.04275], [4.841972, 0.713161, 10.423776], [3.459658, 3.026149, 9.759341], [4.842788, 5.32798, 9.088371], [3.459658, 7.619029, 8.443576], [4.842064, 1.6537, 7.85009], [3.459658, 3.985239, 7.140232], [4.842076, 6.227394, 6.438152], [3.459658, 0.307655, 5.870159], [6.201304, 4.796164, 16.14365], [7.604824, 0.945177, 17.356896], [6.203391, 3.094589, 18.021638], [7.604824, 5.458197, 18.431682], [6.229078, -0.575151, 19.139021], [7.604824, 1.714195, 19.953515], [6.220657, 4.075344, 20.503361], [7.604824, 6.380363, 21.09148], [6.221175, 1.165796, 0.397027], [7.604824, 3.480509, 1.036013], [6.2236, 5.828242, 1.583795], [7.604824, 8.124015, 2.334622], [6.222671, 2.073086, 3.040893], [7.604824, 4.453515, 3.568906], [6.222697, 6.698587, 4.147158], [7.604824, 2.577026, 5.322474], [7.604824, 7.105382, 15.809009], [6.217733, 1.197858, 15.026244], [7.604824, 3.428821, 14.32331], [6.226818, 5.774494, 13.64207], [7.604824, -0.207988, 13.065362], [6.224516, 2.084762, 12.378277], [7.604824, 4.39167, 11.712465], [6.225587, 6.705206, 11.061263], [7.604824, 0.711144, 10.428922], [6.224121, 3.024682, 9.772772], [7.604824, 5.326321, 9.100154], [6.223676, 7.617032, 8.450583], [7.604824, 1.653109, 7.854104], [6.22389, 3.983995, 7.147045], [7.604824, 6.227058, 6.441904], [6.223243, 0.308699, 5.873879]]}}, {"cell": "Σ9(221) tilt boundary with one Cd", "site": "in place of one Pd, 0.1 Å from site 8, with like sites only 2.76 Å apart, 12 neighbours at 2.75–2.84 Å and the next at 3.85", "energy_from_the_grain_eV": -0.094, "k_mesh": [4, 4, 2], "energy_eV": -671906.978204731, "stress_GPa": [[0.9074, -0.0, 0.0], [-0.0, -0.1201, -0.0047], [0.0, -0.0047, -0.8889]], "total_site_moment_bohr_magnetons": 0.0, "start_made_by": "relaxation in the learned potential PET-OMat", "start_angstrom": {"symbols": ["Pd", "Pd", "Pd", "Pd", "Pd", "Pd", "Cd", "Pd", "Pd", "Pd", "Pd", "Pd", "Pd", "Pd", "Pd", "Pd", "Pd", "Pd", "Pd", "Pd", "Pd", "Pd", "Pd", "Pd", "Pd", "Pd", "Pd", "Pd", "Pd", "Pd", "Pd", "Pd", "Pd", "Pd", "Pd", "Pd", "Pd", "Pd", "Pd", "Pd", "Pd", "Pd", "Pd", "Pd", "Pd", "Pd", "Pd", "Pd", "Pd", "Pd", "Pd", "Pd", "Pd", "Pd", "Pd", "Pd", "Pd", "Pd", "Pd", "Pd", "Pd", "Pd", "Pd", "Pd", "Pd", "Pd", "Pd", "Pd", "Pd", "Pd", "Pd", "Pd", "Pd", "Pd", "Pd", "Pd", "Pd", "Pd", "Pd", "Pd", "Pd", "Pd", "Pd", "Pd", "Pd", "Pd", "Pd", "Pd", "Pd", "Pd", "Pd", "Pd", "Pd", "Pd", "Pd", "Pd"], "cell": [[8.290332, 0.0, 0.0], [0.0, 8.290332, 0.0], [0.0, -0.829033, 21.45435]], "positions": [[0.696214, 4.903237, 16.146834], [2.088046, 0.790001, 17.333825], [0.696214, 3.029092, 17.872033], [2.087819, 5.469359, 18.414031], [0.696214, -0.615582, 19.159232], [2.085205, 1.661856, 19.904938], [0.696214, 4.036263, 20.429923], [2.088216, 6.360307, 21.105474], [0.696214, 1.14365, 0.400175], [2.084449, 3.448577, 1.024428], [0.696214, 5.807346, 1.599914], [2.077859, 8.092479, 2.346605], [0.696214, 2.044324, 3.039591], [2.077783, 4.429979, 3.556921], [0.696214, 6.67051, 4.177597], [2.075734, 2.579173, 5.325045], [2.081295, 7.158767, 15.618841], [0.696214, 1.231365, 15.039377], [2.07739, 3.471278, 14.335629], [0.696214, 5.800962, 13.624361], [2.07742, -0.168, 13.035709], [0.696214, 2.122109, 12.388566], [2.078533, 4.420304, 11.704875], [0.696214, 6.732994, 11.058923], [2.07799, 0.740528, 10.429212], [0.696214, 3.049803, 9.780907], [2.078214, 5.348305, 9.101855], [0.696214, 7.642415, 8.458087], [2.078725, 1.67362, 7.855216], [0.696214, 3.999118, 7.147761], [2.078629, 6.243047, 6.466417], [0.696214, 0.312294, 5.874517], [3.465479, 4.879335, 16.153328], [4.84138, 0.819604, 17.332065], [3.450196, 3.051702, 17.945044], [4.84138, 5.42952, 18.447822], [3.473426, -0.614405, 19.161263], [4.84138, 1.691893, 19.914522], [3.469002, 4.037157, 20.47903], [4.84138, 6.345765, 21.10948], [3.468076, 1.15345, 0.40903], [4.84138, 3.461389, 1.021779], [3.459081, 5.799755, 1.588007], [4.84138, 8.089113, 2.348144], [3.463177, 2.036759, 3.052775], [4.84138, 4.426875, 3.555064], [3.459046, 6.663315, 4.166875], [4.84138, 2.583129, 5.329937], [4.84138, 7.162786, 15.632544], [3.459119, 1.22986, 15.030345], [4.84138, 3.467894, 14.328796], [3.460762, 5.799349, 13.632969], [4.84138, -0.170513, 13.03892], [3.45936, 2.121027, 12.385167], [4.84138, 4.421641, 11.704688], [3.459534, 6.733181, 11.061134], [4.84138, 0.738829, 10.429247], [3.460038, 3.050093, 9.780306], [4.84138, 5.349272, 9.101629], [3.459762, 7.642672, 8.454722], [4.84138, 1.67214, 7.855181], [3.459101, 3.99884, 7.148169], [4.84138, 6.242146, 6.463182], [3.459972, 0.311388, 5.864944], [6.217282, 4.879335, 16.153328], [7.594714, 0.790001, 17.333825], [6.232564, 3.051702, 17.945044], [7.594941, 5.469359, 18.414031], [6.209334, -0.614405, 19.161263], [7.597555, 1.661856, 19.904938], [6.213758, 4.037157, 20.47903], [7.594545, 6.360307, 21.105474], [6.214684, 1.15345, 0.40903], [7.598312, 3.448577, 1.024428], [6.223679, 5.799755, 1.588007], [7.604901, 8.092479, 2.346605], [6.219584, 2.036759, 3.052775], [7.604977, 4.429979, 3.556921], [6.223714, 6.663315, 4.166875], [7.607026, 2.579173, 5.325045], [7.601466, 7.158767, 15.618841], [6.223641, 1.22986, 15.030345], [7.605371, 3.471278, 14.335629], [6.221999, 5.799349, 13.632969], [7.60534, -0.168, 13.035709], [6.223401, 2.121027, 12.385167], [7.604228, 4.420304, 11.704875], [6.223227, 6.733181, 11.061134], [7.604771, 0.740528, 10.429212], [6.222722, 3.050093, 9.780306], [7.604547, 5.348305, 9.101855], [6.222998, 7.642672, 8.454722], [7.604035, 1.67362, 7.855216], [6.223659, 3.99884, 7.148169], [7.604131, 6.243047, 6.466417], [6.222788, 0.311388, 5.864944]]}, "relaxed_by_dft_angstrom": {"symbols": ["Pd", "Pd", "Pd", "Pd", "Pd", "Pd", "Cd", "Pd", "Pd", "Pd", "Pd", "Pd", "Pd", "Pd", "Pd", "Pd", "Pd", "Pd", "Pd", "Pd", "Pd", "Pd", "Pd", "Pd", "Pd", "Pd", "Pd", "Pd", "Pd", "Pd", "Pd", "Pd", "Pd", "Pd", "Pd", "Pd", "Pd", "Pd", "Pd", "Pd", "Pd", "Pd", "Pd", "Pd", "Pd", "Pd", "Pd", "Pd", "Pd", "Pd", "Pd", "Pd", "Pd", "Pd", "Pd", "Pd", "Pd", "Pd", "Pd", "Pd", "Pd", "Pd", "Pd", "Pd", "Pd", "Pd", "Pd", "Pd", "Pd", "Pd", "Pd", "Pd", "Pd", "Pd", "Pd", "Pd", "Pd", "Pd", "Pd", "Pd", "Pd", "Pd", "Pd", "Pd", "Pd", "Pd", "Pd", "Pd", "Pd", "Pd", "Pd", "Pd", "Pd", "Pd", "Pd", "Pd"], "cell": [[8.290332, 0.0, 0.0], [0.0, 8.290332, 0.0], [0.0, -0.829033, 21.45435]], "positions": [[0.696214, 4.908723, 16.149637], [2.084869, 0.776667, 17.339473], [0.696214, 3.023852, 17.875309], [2.087456, 5.451198, 18.421142], [0.696214, -0.622284, 19.168669], [2.084853, 1.66691, 19.906769], [0.696214, 4.031978, 20.430071], [2.085371, 6.349741, 21.109463], [0.696214, 1.147825, 0.39183], [2.082301, 3.455767, 1.023248], [0.696214, 5.799564, 1.592047], [2.07613, 8.098876, 2.33509], [0.696214, 2.056966, 3.034771], [2.080771, 4.440834, 3.559862], [0.696214, 6.6869, 4.169667], [2.074137, 2.579593, 5.323476], [2.081493, 7.158261, 15.610018], [0.696214, 1.228238, 15.044107], [2.076914, 3.471457, 14.340461], [0.696214, 5.802582, 13.621061], [2.078013, -0.166937, 13.031317], [0.696214, 2.126559, 12.396105], [2.078282, 4.419824, 11.708389], [0.696214, 6.728557, 11.049302], [2.078107, 0.745501, 10.43989], [0.696214, 3.05073, 9.779022], [2.07821, 5.344428, 9.094176], [0.696214, 7.64173, 8.462225], [2.078324, 1.673131, 7.860789], [0.696214, 3.998434, 7.14593], [2.078527, 6.24443, 6.45767], [0.696214, 0.31443, 5.883767], [3.462857, 4.882812, 16.154889], [4.84138, 0.790068, 17.339302], [3.455697, 3.036653, 17.935964], [4.84138, 5.413057, 18.44782], [3.469925, -0.626606, 19.169007], [4.84138, 1.688923, 19.912294], [3.46425, 4.031335, 20.47389], [4.84138, 6.338543, 21.114672], [3.466812, 1.158842, 0.402812], [4.84138, 3.470508, 1.023064], [3.458166, 5.800953, 1.586981], [4.84138, 8.096894, 2.338735], [3.4648, 2.046872, 3.052972], [4.84138, 4.440758, 3.562879], [3.458461, 6.687533, 4.160852], [4.84138, 2.583101, 5.329435], [4.84138, 7.15791, 15.618167], [3.45946, 1.228912, 15.040547], [4.84138, 3.469919, 14.33368], [3.460236, 5.80018, 13.627322], [4.84138, -0.168635, 13.033813], [3.459536, 2.125217, 12.394533], [4.84138, 4.421096, 11.70763], [3.459297, 6.728173, 11.050933], [4.84138, 0.743968, 10.43977], [3.459828, 3.051047, 9.779075], [4.84138, 5.345748, 9.093508], [3.459801, 7.641692, 8.459985], [4.84138, 1.672435, 7.862425], [3.459173, 3.997811, 7.146102], [4.84138, 6.243249, 6.453494], [3.460151, 0.316477, 5.878326], [6.219903, 4.882812, 16.154889], [7.597891, 0.776667, 17.339473], [6.227063, 3.036653, 17.935964], [7.595304, 5.451198, 18.421142], [6.212835, -0.626606, 19.169007], [7.597907, 1.66691, 19.906769], [6.21851, 4.031335, 20.47389], [7.597389, 6.349741, 21.109463], [6.215949, 1.158842, 0.402812], [7.600459, 3.455767, 1.023248], [6.224594, 5.800953, 1.586981], [7.60663, 8.098876, 2.33509], [6.217961, 2.046872, 3.052972], [7.601989, 4.440834, 3.559862], [6.2243, 6.687533, 4.160852], [7.608623, 2.579593, 5.323476], [7.601267, 7.158261, 15.610018], [6.223301, 1.228912, 15.040547], [7.605846, 3.471457, 14.340461], [6.222524, 5.80018, 13.627322], [7.604747, -0.166937, 13.031317], [6.223225, 2.125217, 12.394533], [7.604478, 4.419824, 11.708389], [6.223463, 6.728173, 11.050933], [7.604653, 0.745501, 10.43989], [6.222932, 3.051047, 9.779075], [7.60455, 5.344428, 9.094176], [6.222959, 7.641692, 8.459985], [7.604437, 1.673131, 7.860789], [6.223587, 3.997811, 7.146102], [7.604233, 6.24443, 6.45767], [6.222609, 0.316477, 5.878326]]}}, {"cell": "Σ9(221) tilt boundary with one Cd", "site": "in place of one Pd, 0.1 Å from site 5, with like sites only 2.76 Å apart, 12 neighbours at 2.74–3.26 Å and the next at 3.72", "energy_from_the_grain_eV": -0.086, "k_mesh": [4, 4, 2], "energy_eV": -671906.9681128167, "stress_GPa": [[0.9025, -0.0, 0.0], [-0.0, -0.1206, -0.0573], [0.0, -0.0573, -0.9651]], "total_site_moment_bohr_magnetons": 0.0, "start_made_by": "relaxation in the learned potential PET-OMat", "start_angstrom": {"symbols": ["Pd", "Pd", "Pd", "Pd", "Pd", "Pd", "Pd", "Pd", "Pd", "Pd", "Pd", "Pd", "Pd", "Pd", "Pd", "Pd", "Pd", "Pd", "Pd", "Pd", "Pd", "Pd", "Pd", "Pd", "Pd", "Pd", "Pd", "Pd", "Pd", "Pd", "Pd", "Pd", "Pd", "Pd", "Pd", "Pd", "Pd", "Pd", "Pd", "Pd", "Pd", "Pd", "Pd", "Pd", "Cd", "Pd", "Pd", "Pd", "Pd", "Pd", "Pd", "Pd", "Pd", "Pd", "Pd", "Pd", "Pd", "Pd", "Pd", "Pd", "Pd", "Pd", "Pd", "Pd", "Pd", "Pd", "Pd", "Pd", "Pd", "Pd", "Pd", "Pd", "Pd", "Pd", "Pd", "Pd", "Pd", "Pd", "Pd", "Pd", "Pd", "Pd", "Pd", "Pd", "Pd", "Pd", "Pd", "Pd", "Pd", "Pd", "Pd", "Pd", "Pd", "Pd", "Pd", "Pd"], "cell": [[8.290332, 0.0, 0.0], [0.0, 8.290332, 0.0], [0.0, -0.829033, 21.45435]], "positions": [[0.696639, 4.898138, 16.166124], [2.077331, 0.811079, 17.327162], [0.694513, 3.043426, 17.931285], [2.077611, 5.419403, 18.448258], [0.697712, -0.625852, 19.141638], [2.076279, 1.666916, 19.90185], [0.692141, 4.004556, 20.465469], [2.076829, 6.306888, 21.074285], [0.696081, 1.117289, 0.377104], [2.07339, 3.418165, 1.018182], [0.688182, 5.747227, 1.564137], [2.056907, 8.027967, 2.274918], [0.68975, 2.004622, 3.059223], [2.073984, 4.440899, 3.556084], [0.686483, 6.679449, 4.152313], [2.062998, 2.616266, 5.366726], [2.078205, 7.168563, 15.628271], [0.695775, 1.243087, 15.034055], [2.077922, 3.485189, 14.342955], [0.696352, 5.813506, 13.640322], [2.077802, -0.155016, 13.042806], [0.695954, 2.137385, 12.392495], [2.077678, 4.438255, 11.715347], [0.696844, 6.752593, 11.069295], [2.077792, 0.756166, 10.435897], [0.694918, 3.069983, 9.791313], [2.078068, 5.372253, 9.113014], [0.697924, 7.66134, 8.452623], [2.075958, 1.691241, 7.868784], [0.687312, 4.035825, 7.176379], [2.078937, 6.260475, 6.453362], [0.697546, 0.329954, 5.856024], [3.459658, 4.89628, 16.168018], [4.841985, 0.811079, 17.327162], [3.459658, 3.043724, 17.937733], [4.841705, 5.419403, 18.448258], [3.459658, -0.629126, 19.130041], [4.843037, 1.666916, 19.90185], [3.459658, 3.998151, 20.476924], [4.842488, 6.306888, 21.074285], [3.459658, 1.108458, 0.360122], [4.845926, 3.418165, 1.018182], [3.459658, 5.758839, 1.568523], [4.862409, 8.027967, 2.274918], [3.459658, 1.953285, 3.085014], [4.845333, 4.440899, 3.556084], [3.459658, 6.697955, 4.147822], [4.856318, 2.616266, 5.366726], [4.841111, 7.168563, 15.628271], [3.459658, 1.242756, 15.033559], [4.841394, 3.485189, 14.342955], [3.459658, 5.812638, 13.64135], [4.841514, -0.155016, 13.042806], [3.459658, 2.137398, 12.392997], [4.841639, 4.438255, 11.715347], [3.459658, 6.749781, 11.071128], [4.841525, 0.756166, 10.435897], [3.459658, 3.070043, 9.791079], [4.841249, 5.372253, 9.113014], [3.459658, 7.656222, 8.463892], [4.843359, 1.691241, 7.868784], [3.459658, 4.026738, 7.165545], [4.84038, 6.260475, 6.453362], [3.459658, 0.328876, 5.887662], [6.222678, 4.898138, 16.166124], [7.604824, 0.806514, 17.329271], [6.224803, 3.043426, 17.931285], [7.604824, 5.427068, 18.444609], [6.221604, -0.625852, 19.141638], [7.604824, 1.665468, 19.900177], [6.227175, 4.004556, 20.465469], [7.604824, 6.314904, 21.082694], [6.223235, 1.117289, 0.377104], [7.604824, 3.405963, 1.012014], [6.231134, 5.747227, 1.564137], [7.604824, 8.06194, 2.305005], [6.229566, 2.004622, 3.059223], [7.604824, 4.415977, 3.540314], [6.232833, 6.679449, 4.152313], [7.604824, 2.609662, 5.343235], [7.604824, 7.168333, 15.627195], [6.223541, 1.243087, 15.034055], [7.604824, 3.485606, 14.342877], [6.222964, 5.813506, 13.640322], [7.604824, -0.154339, 13.041605], [6.223362, 2.137385, 12.392495], [7.604824, 4.439054, 11.716767], [6.222473, 6.752593, 11.069295], [7.604824, 0.756352, 10.431077], [6.224398, 3.069983, 9.791313], [7.604824, 5.379391, 9.12147], [6.221392, 7.66134, 8.452623], [7.604824, 1.690016, 7.858135], [6.232004, 4.035825, 7.176379], [7.604824, 6.26909, 6.461819], [6.22177, 0.329954, 5.856024]]}, "relaxed_by_dft_angstrom": {"symbols": ["Pd", "Pd", "Pd", "Pd", "Pd", "Pd", "Pd", "Pd", "Pd", "Pd", "Pd", "Pd", "Pd", "Pd", "Pd", "Pd", "Pd", "Pd", "Pd", "Pd", "Pd", "Pd", "Pd", "Pd", "Pd", "Pd", "Pd", "Pd", "Pd", "Pd", "Pd", "Pd", "Pd", "Pd", "Pd", "Pd", "Pd", "Pd", "Pd", "Pd", "Pd", "Pd", "Pd", "Pd", "Cd", "Pd", "Pd", "Pd", "Pd", "Pd", "Pd", "Pd", "Pd", "Pd", "Pd", "Pd", "Pd", "Pd", "Pd", "Pd", "Pd", "Pd", "Pd", "Pd", "Pd", "Pd", "Pd", "Pd", "Pd", "Pd", "Pd", "Pd", "Pd", "Pd", "Pd", "Pd", "Pd", "Pd", "Pd", "Pd", "Pd", "Pd", "Pd", "Pd", "Pd", "Pd", "Pd", "Pd", "Pd", "Pd", "Pd", "Pd", "Pd", "Pd", "Pd", "Pd"], "cell": [[8.290332, 0.0, 0.0], [0.0, 8.290332, 0.0], [0.0, -0.829033, 21.45435]], "positions": [[0.697282, 4.90411, 16.167199], [2.077849, 0.787935, 17.335208], [0.695584, 3.03074, 17.920756], [2.078035, 5.405439, 18.450717], [0.696659, -0.636937, 19.149017], [2.076483, 1.664882, 19.904854], [0.692609, 3.998772, 20.46292], [2.076424, 6.307303, 21.083198], [0.696384, 1.118661, 0.374953], [2.076027, 3.423443, 1.023466], [0.688988, 5.754014, 1.565418], [2.060057, 8.046591, 2.284797], [0.69287, 2.022938, 3.054913], [2.077131, 4.44877, 3.559861], [0.68594, 6.695014, 4.148133], [2.069559, 2.605319, 5.35611], [2.078847, 7.167592, 15.613126], [0.695862, 1.243281, 15.043467], [2.077536, 3.487465, 14.346818], [0.696155, 5.8145, 13.633629], [2.078093, -0.152341, 13.036566], [0.69615, 2.142489, 12.400577], [2.078122, 4.437995, 11.71617], [0.696868, 6.747462, 11.058847], [2.078015, 0.76146, 10.444612], [0.695316, 3.071186, 9.787576], [2.07736, 5.367599, 9.102848], [0.697683, 7.660341, 8.460358], [2.076693, 1.690319, 7.870693], [0.688548, 4.031599, 7.165193], [2.079049, 6.260873, 6.446808], [0.696298, 0.328951, 5.87124], [3.459658, 4.900584, 16.168446], [4.841468, 0.787935, 17.335208], [3.459658, 3.031114, 17.930427], [4.841281, 5.405439, 18.450717], [3.459658, -0.638934, 19.141848], [4.842834, 1.664882, 19.904854], [3.459658, 3.995112, 20.477686], [4.842892, 6.307303, 21.083198], [3.459658, 1.114498, 0.364695], [4.843289, 3.423443, 1.023466], [3.459658, 5.77129, 1.569177], [4.859259, 8.046591, 2.284797], [3.459658, 1.973051, 3.071784], [4.842185, 4.44877, 3.559861], [3.459658, 6.702104, 4.144444], [4.849757, 2.605319, 5.35611], [4.840469, 7.167592, 15.613126], [3.459658, 1.243306, 15.043091], [4.841781, 3.487465, 14.346818], [3.459658, 5.813593, 13.633337], [4.841223, -0.152341, 13.036566], [3.459658, 2.143012, 12.401013], [4.841194, 4.437995, 11.71617], [3.459658, 6.745337, 11.058514], [4.841302, 0.76146, 10.444612], [3.459658, 3.07025, 9.786436], [4.841957, 5.367599, 9.102848], [3.459658, 7.656114, 8.464715], [4.842623, 1.690319, 7.870693], [3.459658, 4.023782, 7.160725], [4.840267, 6.260873, 6.446808], [3.459658, 0.328535, 5.889833], [6.222034, 4.90411, 16.167199], [7.604824, 0.784269, 17.336136], [6.223732, 3.03074, 17.920756], [7.604824, 5.410688, 18.446114], [6.222658, -0.636937, 19.149017], [7.604824, 1.664051, 19.901823], [6.226707, 3.998772, 20.46292], [7.604824, 6.309665, 21.087511], [6.222932, 1.118661, 0.374953], [7.604824, 3.410668, 1.017629], [6.230328, 5.754014, 1.565418], [7.604824, 8.075893, 2.302368], [6.226446, 2.022938, 3.054913], [7.604824, 4.42829, 3.548195], [6.233376, 6.695014, 4.148133], [7.604824, 2.599353, 5.339807], [7.604824, 7.168049, 15.612414], [6.223455, 1.243281, 15.043467], [7.604824, 3.487293, 14.348591], [6.223162, 5.8145, 13.633629], [7.604824, -0.152182, 13.035604], [6.223166, 2.142489, 12.400577], [7.604824, 4.437922, 11.718404], [6.222448, 6.747462, 11.058847], [7.604824, 0.76252, 10.442008], [6.224, 3.071186, 9.787576], [7.604824, 5.373164, 9.111956], [6.221634, 7.660341, 8.460358], [7.604824, 1.6904, 7.863783], [6.230768, 4.031599, 7.165193], [7.604824, 6.269164, 6.456467], [6.223018, 0.328951, 5.87124]]}}, {"cell": "clean Σ5(100) twist boundary", "k_mesh": [4, 4, 2], "energy_eV": -698565.9906423743, "stress_GPa": [[2.1605, 0.0, -0.0], [0.0, 2.1605, -0.0], [-0.0, -0.0, -0.3227]], "total_site_moment_bohr_magnetons": 0.0, "start_made_by": "relaxation in the learned potential PET-OMat", "start_angstrom": {"symbols": ["Pd", "Pd", "Pd", "Pd", "Pd", "Pd", "Pd", "Pd", "Pd", "Pd", "Pd", "Pd", "Pd", "Pd", "Pd", "Pd", "Pd", "Pd", "Pd", "Pd", "Pd", "Pd", "Pd", "Pd", "Pd", "Pd", "Pd", "Pd", "Pd", "Pd", "Pd", "Pd", "Pd", "Pd", "Pd", "Pd", "Pd", "Pd", "Pd", "Pd", "Pd", "Pd", "Pd", "Pd", "Pd", "Pd", "Pd", "Pd", "Pd", "Pd", "Pd", "Pd", "Pd", "Pd", "Pd", "Pd", "Pd", "Pd", "Pd", "Pd", "Pd", "Pd", "Pd", "Pd", "Pd", "Pd", "Pd", "Pd", "Pd", "Pd", "Pd", "Pd", "Pd", "Pd", "Pd", "Pd", "Pd", "Pd", "Pd", "Pd", "Pd", "Pd", "Pd", "Pd", "Pd", "Pd", "Pd", "Pd", "Pd", "Pd", "Pd", "Pd", "Pd", "Pd", "Pd", "Pd", "Pd", "Pd", "Pd", "Pd"], "cell": [[8.290332, -2.763444, 0.0], [2.763444, 8.290332, 0.0], [0.0, 0.0, 20.149965]], "positions": [[8.56476, 2.975949, 16.29639], [3.108449, 2.921573, 16.29639], [2.983496, 5.668816, 16.29639], [0.290629, 0.087552, 16.29639], [8.57286, 0.150028, 16.052648], [9.954582, 4.295194, 18.255777], [4.441888, 4.322598, 18.193083], [7.218542, 1.517556, 18.193083], [1.636847, 1.545944, 18.193083], [1.650056, 4.267791, 18.193083], [0.291042, 0.158407, 0.010565], [8.57286, 0.150028, 0.010565], [8.564347, 2.905094, 0.010565], [3.037594, 2.921986, 0.010565], [3.054351, 5.668403, 0.010565], [1.636847, 1.545944, 1.978013], [1.650056, 4.267791, 1.978013], [9.954582, 4.295194, 1.915319], [4.441888, 4.322598, 1.978013], [7.218542, 1.517556, 1.978013], [3.108449, 2.921573, 3.874706], [2.983496, 5.668816, 3.874706], [5.817517, 2.850996, 3.874706], [8.57286, 0.150028, 4.118448], [8.56476, 2.975949, 3.874706], [8.25255, 2.039318, 13.949689], [2.171818, 3.233783, 13.949689], [9.954582, 4.295194, 14.193431], [6.683571, -0.170282, 13.949689], [0.602839, 1.024183, 13.949689], [1.945682, 5.154667, 12.052995], [4.146263, 3.435722, 12.052995], [6.331666, 1.813182, 12.052995], [8.57286, 0.150028, 11.990302], [8.050611, 4.013763, 12.052995], [6.626639, -0.1281, 10.085548], [0.560657, 0.967251, 10.085548], [8.294732, 2.09625, 10.085548], [2.22875, 3.191601, 10.085548], [9.954582, 4.295194, 10.085548], [8.57286, 0.150028, 8.180794], [2.523723, 1.250319, 8.118101], [1.945682, 5.154667, 8.118101], [4.146263, 3.435722, 8.118101], [6.331666, 1.813182, 8.118101], [2.171818, 3.233783, 6.221407], [9.954582, 4.295194, 5.977665], [6.683571, -0.170282, 6.221407], [0.602839, 1.024183, 6.221407], [8.25255, 2.039318, 6.221407], [3.037872, 0.212505, 16.29639], [8.635337, 5.685017, 16.29639], [5.74694, 0.141928, 16.29639], [5.817517, 2.850996, 16.29639], [5.809416, 5.676916, 16.052648], [4.427694, 1.53175, 18.255777], [7.205332, -1.20429, 18.193083], [4.455098, 7.044445, 18.193083], [7.163735, 4.309388, 18.193083], [4.4135, -1.259097, 18.193083], [5.81793, 2.921851, 0.010565], [5.809416, 5.676916, 0.010565], [3.037459, 0.14165, 0.010565], [8.564482, 5.68543, 0.010565], [5.817795, 0.141515, 0.010565], [7.163735, 4.309388, 1.978013], [4.4135, -1.259097, 1.978013], [4.427694, 1.53175, 1.915319], [7.205332, -1.20429, 1.978013], [4.455098, 7.044445, 1.978013], [8.635337, 5.685017, 3.874706], [5.74694, 0.141928, 3.874706], [0.290629, 0.087552, 3.874706], [5.809416, 5.676916, 4.118448], [3.037872, 0.212505, 3.874706], [2.725662, -0.724126, 13.949689], [7.698706, 5.997227, 13.949689], [4.427694, 1.53175, 14.193431], [3.920127, 5.356606, 13.949689], [6.129727, 3.787627, 13.949689], [4.709126, -0.372221, 12.052995], [6.909707, -2.091166, 12.052995], [3.568222, 7.34007, 12.052995], [5.809416, 5.676916, 11.990302], [2.523723, 1.250319, 12.052995], [3.863195, 5.398788, 10.085548], [6.087545, 3.730695, 10.085548], [2.767844, -0.667194, 10.085548], [7.755638, 5.955045, 10.085548], [4.427694, 1.53175, 10.085548], [5.809416, 5.676916, 8.180794], [8.050611, 4.013763, 8.118101], [4.709126, -0.372221, 8.118101], [6.909707, -2.091166, 8.118101], [3.568222, 7.34007, 8.118101], [7.698706, 5.997227, 6.221407], [4.427694, 1.53175, 5.977665], [3.920127, 5.356606, 6.221407], [6.129727, 3.787627, 6.221407], [2.725662, -0.724126, 6.221407]]}, "relaxed_by_dft_angstrom": {"symbols": ["Pd", "Pd", "Pd", "Pd", "Pd", "Pd", "Pd", "Pd", "Pd", "Pd", "Pd", "Pd", "Pd", "Pd", "Pd", "Pd", "Pd", "Pd", "Pd", "Pd", "Pd", "Pd", "Pd", "Pd", "Pd", "Pd", "Pd", "Pd", "Pd", "Pd", "Pd", "Pd", "Pd", "Pd", "Pd", "Pd", "Pd", "Pd", "Pd", "Pd", "Pd", "Pd", "Pd", "Pd", "Pd", "Pd", "Pd", "Pd", "Pd", "Pd", "Pd", "Pd", "Pd", "Pd", "Pd", "Pd", "Pd", "Pd", "Pd", "Pd", "Pd", "Pd", "Pd", "Pd", "Pd", "Pd", "Pd", "Pd", "Pd", "Pd", "Pd", "Pd", "Pd", "Pd", "Pd", "Pd", "Pd", "Pd", "Pd", "Pd", "Pd", "Pd", "Pd", "Pd", "Pd", "Pd", "Pd", "Pd", "Pd", "Pd", "Pd", "Pd", "Pd", "Pd", "Pd", "Pd", "Pd", "Pd", "Pd", "Pd"], "cell": [[8.290332, -2.763444, 0.0], [2.763444, 8.290332, 0.0], [0.0, 0.0, 20.149965]], "positions": [[8.561936, 2.984952, 16.293233], [3.117452, 2.924397, 16.293233], [2.974493, 5.665992, 16.293233], [0.293453, 0.078549, 16.293233], [8.57286, 0.150028, 16.050389], [9.954582, 4.295194, 18.257148], [4.439693, 4.324836, 18.194437], [7.22078, 1.519752, 18.194437], [1.634609, 1.543749, 18.194437], [1.652252, 4.265553, 18.194437], [0.287101, 0.160391, 0.010565], [8.57286, 0.150028, 0.010565], [8.568288, 2.90311, 0.010565], [3.03561, 2.918045, 0.010565], [3.056334, 5.672344, 0.010565], [1.634609, 1.543749, 1.976659], [1.652252, 4.265553, 1.976659], [9.954582, 4.295194, 1.913948], [4.439693, 4.324836, 1.976659], [7.22078, 1.519752, 1.976659], [3.117452, 2.924397, 3.877863], [2.974493, 5.665992, 3.877863], [5.820341, 2.841993, 3.877863], [8.57286, 0.150028, 4.120707], [8.561936, 2.984952, 3.877863], [8.244889, 2.03381, 13.952845], [2.16631, 3.241444, 13.952845], [9.954582, 4.295194, 14.19569], [6.689079, -0.177943, 13.952845], [0.6105, 1.029691, 13.952845], [1.948781, 5.15514, 12.051642], [4.143164, 3.435249, 12.051642], [6.331193, 1.816281, 12.051642], [8.57286, 0.150028, 11.988931], [8.051084, 4.010664, 12.051642], [6.627417, -0.123757, 10.085548], [0.556313, 0.968029, 10.085548], [8.299075, 2.095472, 10.085548], [2.227972, 3.187257, 10.085548], [9.954582, 4.295194, 10.085548], [8.57286, 0.150028, 8.182165], [2.524196, 1.24722, 8.119454], [1.948781, 5.15514, 8.119454], [4.143164, 3.435249, 8.119454], [6.331193, 1.816281, 8.119454], [2.16631, 3.241444, 6.21825], [9.954582, 4.295194, 5.975406], [6.689079, -0.177943, 6.21825], [0.6105, 1.029691, 6.21825], [8.244889, 2.03381, 6.21825], [3.035048, 0.221508, 16.293233], [8.64434, 5.687841, 16.293233], [5.737937, 0.139104, 16.293233], [5.820341, 2.841993, 16.293233], [5.809416, 5.676916, 16.050389], [4.427694, 1.53175, 18.257148], [7.203137, -1.202052, 18.194437], [4.457336, 7.04664, 18.194437], [7.161497, 4.307193, 18.194437], [4.415696, -1.261335, 18.194437], [5.813989, 2.923835, 0.010565], [5.809416, 5.676916, 0.010565], [3.0414, 0.139666, 0.010565], [8.562498, 5.681489, 0.010565], [5.819778, 0.145456, 0.010565], [7.161497, 4.307193, 1.976659], [4.415696, -1.261335, 1.976659], [4.427694, 1.53175, 1.913948], [7.203137, -1.202052, 1.976659], [4.457336, 7.04664, 1.976659], [8.64434, 5.687841, 3.877863], [5.737937, 0.139104, 3.877863], [0.293453, 0.078549, 3.877863], [5.809416, 5.676916, 4.120707], [3.035048, 0.221508, 3.877863], [2.718001, -0.729634, 13.952845], [7.693198, 6.004888, 13.952845], [4.427694, 1.53175, 14.19569], [3.925635, 5.348945, 13.952845], [6.137388, 3.793135, 13.952845], [4.712225, -0.371748, 12.051642], [6.906608, -2.091639, 12.051642], [3.567749, 7.343169, 12.051642], [5.809416, 5.676916, 11.988931], [2.524196, 1.24722, 12.051642], [3.863973, 5.403131, 10.085548], [6.083201, 3.731473, 10.085548], [2.772187, -0.667972, 10.085548], [7.75486, 5.950701, 10.085548], [4.427694, 1.53175, 10.085548], [5.809416, 5.676916, 8.182165], [8.051084, 4.010664, 8.119454], [4.712225, -0.371748, 8.119454], [6.906608, -2.091639, 8.119454], [3.567749, 7.343169, 8.119454], [7.693198, 6.004888, 6.21825], [4.427694, 1.53175, 5.975406], [3.925635, 5.348945, 6.21825], [6.137388, 3.793135, 6.21825], [2.718001, -0.729634, 6.21825]]}}, {"cell": "Σ5(100) twist boundary with one Cd", "site": "in place of one Pd, 0.0 Å from site 2, 12 neighbours at 2.86–2.88 Å and the next at 3.84", "energy_from_the_grain_eV": -0.203, "k_mesh": [4, 4, 2], "energy_eV": -699849.8824054593, "stress_GPa": [[1.7447, 0.0, -0.0], [0.0, 1.7447, -0.0], [-0.0, -0.0, -0.7171]], "total_site_moment_bohr_magnetons": 0.0, "start_made_by": "relaxation in the learned potential PET-OMat", "start_angstrom": {"symbols": ["Pd", "Pd", "Pd", "Pd", "Pd", "Pd", "Pd", "Pd", "Pd", "Pd", "Pd", "Pd", "Pd", "Pd", "Pd", "Pd", "Pd", "Pd", "Pd", "Pd", "Pd", "Pd", "Pd", "Pd", "Pd", "Pd", "Pd", "Pd", "Pd", "Pd", "Pd", "Pd", "Pd", "Pd", "Pd", "Pd", "Pd", "Pd", "Pd", "Pd", "Pd", "Pd", "Pd", "Pd", "Pd", "Pd", "Pd", "Pd", "Pd", "Pd", "Pd", "Pd", "Pd", "Pd", "Pd", "Pd", "Pd", "Pd", "Pd", "Pd", "Pd", "Pd", "Pd", "Pd", "Pd", "Pd", "Pd", "Pd", "Pd", "Pd", "Pd", "Pd", "Pd", "Pd", "Pd", "Pd", "Pd", "Cd", "Pd", "Pd", "Pd", "Pd", "Pd", "Pd", "Pd", "Pd", "Pd", "Pd", "Pd", "Pd", "Pd", "Pd", "Pd", "Pd", "Pd", "Pd", "Pd", "Pd", "Pd", "Pd"], "cell": [[8.290332, -2.763444, 0.0], [2.763444, 8.290332, 0.0], [0.0, 0.0, 20.149965]], "positions": [[8.561222, 2.990322, 16.307349], [3.107738, 2.92689, 16.308126], [2.973308, 5.668029, 16.307349], [0.295601, 0.080116, 16.307349], [8.573577, 0.153497, 16.06387], [9.955299, 4.298663, 18.270561], [4.437182, 4.326314, 18.208541], [7.219506, 1.526449, 18.208541], [1.637317, 1.54399, 18.208541], [1.645897, 4.271671, 18.211995], [0.290213, 0.160916, 0.024582], [8.573577, 0.153497, 0.023061], [8.56661, 2.909522, 0.024582], [3.034764, 2.920859, 0.022605], [3.054107, 5.673418, 0.024582], [1.635968, 1.546854, 1.985619], [1.651733, 4.268395, 1.985624], [9.955299, 4.298663, 1.924195], [4.440046, 4.327663, 1.985619], [7.220855, 1.523584, 1.985619], [3.119027, 2.927933, 3.882823], [2.974306, 5.668497, 3.882583], [5.821125, 2.844604, 3.882823], [8.573577, 0.153497, 4.126214], [8.561689, 2.989324, 3.882583], [8.218598, 2.060078, 13.960194], [2.123909, 3.266407, 13.957853], [9.955299, 4.298663, 14.203533], [6.732913, -0.195968, 13.957853], [0.638224, 1.01036, 13.960194], [1.936324, 5.161118, 12.04678], [4.135237, 3.449459, 12.044476], [6.342651, 1.828393, 12.044476], [8.573577, 0.153497, 11.984454], [8.05431, 4.027307, 12.04678], [6.630785, -0.120324, 10.080297], [0.55365, 0.968601, 10.076049], [8.303171, 2.101837, 10.076049], [2.226038, 3.190761, 10.080297], [9.955299, 4.298663, 10.076975], [8.573577, 0.153497, 8.178968], [2.526073, 1.250497, 8.119907], [1.95107, 5.159555, 8.113045], [4.14369, 3.437558, 8.119907], [6.33075, 1.819941, 8.119907], [2.16767, 3.244342, 6.219861], [9.955299, 4.298663, 5.973066], [6.689153, -0.173904, 6.219861], [0.612553, 1.034751, 6.21875], [8.24427, 2.035687, 6.21875], [3.03674, 0.214546, 16.308126], [8.646958, 5.692741, 16.307349], [5.749085, 0.143548, 16.308126], [5.820083, 2.855892, 16.308126], [5.810133, 5.680385, 16.06387], [4.428411, 1.535219, 18.271675], [7.210926, -1.201233, 18.211995], [4.455403, 7.043037, 18.211995], [7.164864, 4.317733, 18.211995], [4.419641, -1.255875, 18.208541], [5.814051, 2.928867, 0.022605], [5.810133, 5.680385, 0.023061], [3.042772, 0.141572, 0.022605], [8.566158, 5.687352, 0.024582], [5.822058, 0.149579, 0.022605], [7.161587, 4.311898, 1.985624], [4.416777, -1.257225, 1.985619], [4.428411, 1.535219, 1.922317], [7.20509, -1.197957, 1.985624], [4.45868, 7.048873, 1.985624], [8.64596, 5.692273, 3.882583], [5.737796, 0.142505, 3.882823], [0.295133, 0.081114, 3.882583], [5.810133, 5.680385, 4.126214], [3.035698, 0.225835, 3.882823], [2.697224, -0.769283, 13.957853], [7.716715, 6.035364, 13.960194], [4.428411, 1.535219, 14.18858], [3.903552, 5.325406, 13.960194], [6.159599, 3.839721, 13.957853], [4.721586, -0.379021, 12.044476], [6.920499, -2.09068, 12.04678], [3.565957, 7.333463, 12.04678], [5.810133, 5.680385, 11.984454], [2.514172, 1.242045, 12.044476], [3.861794, 5.409979, 10.076049], [6.083953, 3.737593, 10.080297], [2.772869, -0.667154, 10.080297], [7.758473, 5.95079, 10.076049], [4.428411, 1.535219, 10.088828], [5.810133, 5.680385, 8.178968], [8.052747, 4.012561, 8.113045], [4.713133, -0.367119, 8.119907], [6.905753, -2.089117, 8.113045], [3.56752, 7.348209, 8.113045], [7.692323, 6.009693, 6.21875], [4.428411, 1.535219, 5.978066], [3.927944, 5.351078, 6.21875], [6.137535, 3.795961, 6.219861], [2.719288, -0.725523, 6.219861]]}, "relaxed_by_dft_angstrom": {"symbols": ["Pd", "Pd", "Pd", "Pd", "Pd", "Pd", "Pd", "Pd", "Pd", "Pd", "Pd", "Pd", "Pd", "Pd", "Pd", "Pd", "Pd", "Pd", "Pd", "Pd", "Pd", "Pd", "Pd", "Pd", "Pd", "Pd", "Pd", "Pd", "Pd", "Pd", "Pd", "Pd", "Pd", "Pd", "Pd", "Pd", "Pd", "Pd", "Pd", "Pd", "Pd", "Pd", "Pd", "Pd", "Pd", "Pd", "Pd", "Pd", "Pd", "Pd", "Pd", "Pd", "Pd", "Pd", "Pd", "Pd", "Pd", "Pd", "Pd", "Pd", "Pd", "Pd", "Pd", "Pd", "Pd", "Pd", "Pd", "Pd", "Pd", "Pd", "Pd", "Pd", "Pd", "Pd", "Pd", "Pd", "Pd", "Cd", "Pd", "Pd", "Pd", "Pd", "Pd", "Pd", "Pd", "Pd", "Pd", "Pd", "Pd", "Pd", "Pd", "Pd", "Pd", "Pd", "Pd", "Pd", "Pd", "Pd", "Pd", "Pd"], "cell": [[8.290332, -2.763444, 0.0], [2.763444, 8.290332, 0.0], [0.0, 0.0, 20.149965]], "positions": [[8.564863, 2.98474, 16.308201], [3.107237, 2.927104, 16.306604], [2.97889, 5.67167, 16.308201], [0.29196, 0.085698, 16.308201], [8.573577, 0.153497, 16.061084], [9.955299, 4.298663, 18.270016], [4.439086, 4.325683, 18.20623], [7.218876, 1.524545, 18.20623], [1.637947, 1.545893, 18.20623], [1.646124, 4.272497, 18.212057], [0.291765, 0.15989, 0.024349], [8.573577, 0.153497, 0.022561], [8.565058, 2.910548, 0.024349], [3.035631, 2.920505, 0.021405], [3.053082, 5.671865, 0.024349], [1.636706, 1.545884, 1.985053], [1.649946, 4.267988, 1.98532], [9.955299, 4.298663, 1.924356], [4.439076, 4.326924, 1.985053], [7.220116, 1.524554, 1.985053], [3.116843, 2.926003, 3.882815], [2.973818, 5.667442, 3.882603], [5.819195, 2.846787, 3.882815], [8.573577, 0.153497, 4.125555], [8.560634, 2.989812, 3.882603], [8.226537, 2.058015, 13.959591], [2.137053, 3.261549, 13.955078], [9.955299, 4.298663, 14.204923], [6.719769, -0.191111, 13.955078], [0.630286, 1.012423, 13.959591], [1.939296, 5.161242, 12.047065], [4.140284, 3.448469, 12.047056], [6.341661, 1.823346, 12.047056], [8.573577, 0.153497, 11.987963], [8.054434, 4.024334, 12.047065], [6.629711, -0.121512, 10.082735], [0.553986, 0.969912, 10.077758], [8.302837, 2.100526, 10.077758], [2.227111, 3.19195, 10.082735], [9.955299, 4.298663, 10.075546], [8.573577, 0.153497, 8.179595], [2.526261, 1.251877, 8.120841], [1.951733, 5.159253, 8.113278], [4.145069, 3.437369, 8.120841], [6.330561, 1.818562, 8.120841], [2.169229, 3.244293, 6.2212], [9.955299, 4.298663, 5.973536], [6.687594, -0.173855, 6.2212], [0.610981, 1.035896, 6.218858], [8.245841, 2.034542, 6.218858], [3.036526, 0.214044, 16.306604], [8.641376, 5.6891, 16.308201], [5.749586, 0.143334, 16.306604], [5.820297, 2.856394, 16.306604], [5.810133, 5.680385, 16.061084], [4.428411, 1.535219, 18.26816], [7.210698, -1.202058, 18.212057], [4.454578, 7.043264, 18.212057], [7.165689, 4.317506, 18.212057], [4.417737, -1.255245, 18.20623], [5.813697, 2.928, 0.021405], [5.810133, 5.680385, 0.022561], [3.043125, 0.142438, 0.021405], [8.567185, 5.688905, 0.024349], [5.821192, 0.149933, 0.021405], [7.16118, 4.313684, 1.98532], [4.417746, -1.256486, 1.985053], [4.428411, 1.535219, 1.92255], [7.206876, -1.19755, 1.98532], [4.459087, 7.047086, 1.98532], [8.646449, 5.693328, 3.882603], [5.739979, 0.144435, 3.882815], [0.296189, 0.080626, 3.882603], [5.810133, 5.680385, 4.125555], [3.037627, 0.223651, 3.882815], [2.702081, -0.756139, 13.955078], [7.714651, 6.027426, 13.959591], [4.428411, 1.535219, 14.184362], [3.905615, 5.333344, 13.959591], [6.154742, 3.826577, 13.955078], [4.716538, -0.37803, 12.047056], [6.917527, -2.090803, 12.047065], [3.565833, 7.336436, 12.047065], [5.810133, 5.680385, 11.987963], [2.515162, 1.247092, 12.047056], [3.863104, 5.409645, 10.077758], [6.085142, 3.736519, 10.082735], [2.77168, -0.666081, 10.082735], [7.757163, 5.951126, 10.077758], [4.428411, 1.535219, 10.092145], [5.810133, 5.680385, 8.179595], [8.052446, 4.011897, 8.113278], [4.711754, -0.366931, 8.120841], [6.905089, -2.088815, 8.113278], [3.567821, 7.348873, 8.113278], [7.691178, 6.008121, 6.218858], [4.428411, 1.535219, 5.977669], [3.929089, 5.352649, 6.218858], [6.137486, 3.794402, 6.2212], [2.719337, -0.723963, 6.2212]]}}, {"cell": "Σ5(100) twist boundary with one Cd", "site": "in place of one Pd, 0.0 Å from site 3, with like sites only 2.72 Å apart, 12 neighbours at 2.73–2.88 Å and the next at 3.83", "energy_from_the_grain_eV": -0.071, "k_mesh": [4, 4, 2], "energy_eV": -699849.749913071, "stress_GPa": [[1.7229, -0.0062, -0.0575], [-0.0062, 1.7724, -0.0533], [-0.0575, -0.0533, -0.7295]], "total_site_moment_bohr_magnetons": 0.0, "start_made_by": "relaxation in the learned potential PET-OMat", "start_angstrom": {"symbols": ["Pd", "Pd", "Pd", "Pd", "Pd", "Pd", "Pd", "Pd", "Pd", "Pd", "Pd", "Pd", "Pd", "Pd", "Pd", "Pd", "Pd", "Pd", "Pd", "Pd", "Pd", "Pd", "Pd", "Pd", "Pd", "Pd", "Pd", "Pd", "Pd", "Pd", "Pd", "Pd", "Pd", "Pd", "Pd", "Pd", "Pd", "Pd", "Pd", "Pd", "Pd", "Pd", "Pd", "Pd", "Pd", "Pd", "Pd", "Pd", "Pd", "Pd", "Pd", "Pd", "Pd", "Pd", "Pd", "Pd", "Pd", "Pd", "Pd", "Pd", "Pd", "Pd", "Pd", "Pd", "Pd", "Pd", "Pd", "Pd", "Pd", "Pd", "Pd", "Pd", "Pd", "Pd", "Pd", "Pd", "Pd", "Pd", "Pd", "Pd", "Cd", "Pd", "Pd", "Pd", "Pd", "Pd", "Pd", "Pd", "Pd", "Pd", "Pd", "Pd", "Pd", "Pd", "Pd", "Pd", "Pd", "Pd", "Pd", "Pd"], "cell": [[8.290332, -2.763444, 0.0], [2.763444, 8.290332, 0.0], [0.0, 0.0, 20.149965]], "positions": [[8.574046, 2.998371, 16.303142], [3.124893, 2.947557, 16.304147], [2.989051, 5.685133, 16.309505], [0.313905, 0.092081, 16.307817], [8.589236, 0.163905, 16.077819], [9.968795, 4.307805, 18.269975], [4.451484, 4.338223, 18.208061], [7.233508, 1.535626, 18.20772], [1.650676, 1.55925, 18.207396], [1.664536, 4.281906, 18.209224], [0.300842, 0.173257, 0.020044], [8.585295, 0.163111, 0.02033], [8.579502, 2.917183, 0.01992], [3.047373, 2.931421, 0.020492], [3.068872, 5.685839, 0.019548], [1.645597, 1.555958, 1.983158], [1.66228, 4.276953, 1.981086], [9.96396, 4.308326, 1.918443], [4.451163, 4.336173, 1.979906], [7.231591, 1.532316, 1.980513], [3.129391, 2.93761, 3.879482], [2.983496, 5.678015, 3.872313], [5.830622, 2.851597, 3.876906], [8.576608, 0.158023, 4.120396], [8.570936, 2.997911, 3.877649], [8.24382, 2.039605, 13.965006], [2.145172, 3.229889, 13.962933], [9.963092, 4.291872, 14.206858], [6.712524, -0.179803, 13.983987], [0.598827, 1.022395, 13.960217], [1.938213, 5.144414, 12.053245], [4.123237, 3.412466, 12.054201], [6.337846, 1.828523, 12.05354], [8.548984, 0.154968, 11.991237], [8.054045, 4.014494, 12.056377], [6.626406, -0.123477, 10.06858], [0.541251, 0.963485, 10.079223], [8.292968, 2.095096, 10.078938], [2.211933, 3.18237, 10.080894], [9.949874, 4.287558, 10.082926], [8.572822, 0.149973, 8.168685], [2.51438, 1.243645, 8.113498], [1.93992, 5.151079, 8.109497], [4.130669, 3.438139, 8.107229], [6.321337, 1.81378, 8.112854], [2.158078, 3.238563, 6.20921], [9.948197, 4.295408, 5.967419], [6.679765, -0.183203, 6.216899], [0.600962, 1.030215, 6.216595], [8.232061, 2.029751, 6.206927], [3.053781, 0.235868, 16.309241], [8.670326, 5.706683, 16.314337], [5.751062, 0.156405, 16.311933], [5.830353, 2.855421, 16.309323], [5.820287, 5.678293, 16.068219], [4.438993, 1.54694, 18.269295], [7.220198, -1.186981, 18.210304], [4.472342, 7.060634, 18.207457], [7.17602, 4.32053, 18.205352], [4.429639, -1.2494, 18.205567], [5.825756, 2.937189, 0.019325], [5.822975, 5.689674, 0.018712], [3.054069, 0.152564, 0.018876], [8.57568, 5.695287, 0.018315], [5.83147, 0.159007, 0.018662], [7.172827, 4.321601, 1.98204], [4.426471, -1.249121, 1.981556], [4.437237, 1.543426, 1.918617], [7.213537, -1.190383, 1.98084], [4.469469, 7.058627, 1.980132], [8.65419, 5.704004, 3.882541], [5.747273, 0.152839, 3.875912], [0.303041, 0.0868, 3.877018], [5.814684, 5.686414, 4.121185], [3.04439, 0.231923, 3.880777], [2.662272, -0.756569, 13.995208], [7.684405, 5.958237, 13.983197], [4.412767, 1.547004, 14.225547], [3.907046, 5.312055, 13.96468], [6.124616, 3.776798, 13.957], [4.686413, -0.371401, 12.087289], [6.913207, -2.102298, 12.058578], [3.567541, 7.320579, 12.055141], [5.790978, 5.646382, 11.994245], [2.478552, 1.246763, 12.054537], [3.851775, 5.389468, 10.081645], [6.075868, 3.724752, 10.079959], [2.745143, -0.680443, 10.070551], [7.749636, 5.936443, 10.075932], [4.410477, 1.538416, 10.072703], [5.7999, 5.671744, 8.177222], [8.046409, 3.999982, 8.107415], [4.70087, -0.374664, 8.116394], [6.895568, -2.095445, 8.115064], [3.549663, 7.336675, 8.107156], [7.683995, 6.00162, 6.21739], [4.423478, 1.532173, 5.972915], [3.917974, 5.347979, 6.210377], [6.127812, 3.794375, 6.216816], [2.707997, -0.729941, 6.214705]]}, "relaxed_by_dft_angstrom": {"symbols": ["Pd", "Pd", "Pd", "Pd", "Pd", "Pd", "Pd", "Pd", "Pd", "Pd", "Pd", "Pd", "Pd", "Pd", "Pd", "Pd", "Pd", "Pd", "Pd", "Pd", "Pd", "Pd", "Pd", "Pd", "Pd", "Pd", "Pd", "Pd", "Pd", "Pd", "Pd", "Pd", "Pd", "Pd", "Pd", "Pd", "Pd", "Pd", "Pd", "Pd", "Pd", "Pd", "Pd", "Pd", "Pd", "Pd", "Pd", "Pd", "Pd", "Pd", "Pd", "Pd", "Pd", "Pd", "Pd", "Pd", "Pd", "Pd", "Pd", "Pd", "Pd", "Pd", "Pd", "Pd", "Pd", "Pd", "Pd", "Pd", "Pd", "Pd", "Pd", "Pd", "Pd", "Pd", "Pd", "Pd", "Pd", "Pd", "Pd", "Pd", "Cd", "Pd", "Pd", "Pd", "Pd", "Pd", "Pd", "Pd", "Pd", "Pd", "Pd", "Pd", "Pd", "Pd", "Pd", "Pd", "Pd", "Pd", "Pd", "Pd"], "cell": [[8.290332, -2.763444, 0.0], [2.763444, 8.290332, 0.0], [0.0, 0.0, 20.149965]], "positions": [[8.576064, 3.001454, 16.300781], [3.121844, 2.941644, 16.303719], [2.990558, 5.683588, 16.308243], [0.312907, 0.095215, 16.306651], [8.591517, 0.165385, 16.076345], [9.967601, 4.30967, 18.266089], [4.451679, 4.336711, 18.205911], [7.234559, 1.538481, 18.205942], [1.650782, 1.559333, 18.206965], [1.665009, 4.282856, 18.207155], [0.300306, 0.173595, 0.018782], [8.585257, 0.165139, 0.019263], [8.57914, 2.919311, 0.018526], [3.048345, 2.931451, 0.020233], [3.067419, 5.685471, 0.018892], [1.645598, 1.556277, 1.982651], [1.66198, 4.277234, 1.981016], [9.963674, 4.308652, 1.918066], [4.45168, 4.33649, 1.980319], [7.231582, 1.533185, 1.980643], [3.128475, 2.936573, 3.878922], [2.985114, 5.679577, 3.872402], [5.830209, 2.852141, 3.878228], [8.576991, 0.155786, 4.119039], [8.572212, 2.99558, 3.87809], [8.242981, 2.039917, 13.964606], [2.151013, 3.22983, 13.960059], [9.962062, 4.295581, 14.203603], [6.701043, -0.178973, 13.980848], [0.592527, 1.024024, 13.956457], [1.937376, 5.146687, 12.054217], [4.123204, 3.414352, 12.053466], [6.331843, 1.819381, 12.052688], [8.548751, 0.155614, 11.994487], [8.051454, 4.013295, 12.054035], [6.622383, -0.127284, 10.073436], [0.545304, 0.964107, 10.083076], [8.289813, 2.091818, 10.081458], [2.213707, 3.180971, 10.083933], [9.947633, 4.289756, 10.084678], [8.575898, 0.14885, 8.170348], [2.515787, 1.242705, 8.114048], [1.939241, 5.150128, 8.110469], [4.132829, 3.438416, 8.110717], [6.322005, 1.809679, 8.11716], [2.161012, 3.236023, 6.210212], [9.949565, 4.294608, 5.969359], [6.681012, -0.184629, 6.219335], [0.602179, 1.028755, 6.216804], [8.234185, 2.0285, 6.208103], [3.053562, 0.227873, 16.312999], [8.668492, 5.71306, 16.309229], [5.756406, 0.159622, 16.315052], [5.83255, 2.85893, 16.30582], [5.81834, 5.677438, 16.064438], [4.439877, 1.548458, 18.266978], [7.220774, -1.185499, 18.209748], [4.469307, 7.059143, 18.206138], [7.17615, 4.323779, 18.201791], [4.428561, -1.248323, 18.204109], [5.826566, 2.937405, 0.018456], [5.822592, 5.689204, 0.01727], [3.053251, 0.152482, 0.017418], [8.57487, 5.696778, 0.017264], [5.830392, 0.159825, 0.01799], [7.172604, 4.321659, 1.98235], [4.425858, -1.249197, 1.982189], [4.437291, 1.542774, 1.919354], [7.212874, -1.189608, 1.979819], [4.469376, 7.059064, 1.979508], [8.653253, 5.702905, 3.882996], [5.748803, 0.152929, 3.877787], [0.301962, 0.088001, 3.876507], [5.815857, 5.684763, 4.122768], [3.04458, 0.230253, 3.881762], [2.674078, -0.747776, 13.989532], [7.682286, 5.953564, 13.974885], [4.415344, 1.542817, 14.223228], [3.906947, 5.323657, 13.962388], [6.116852, 3.77264, 13.948286], [4.683366, -0.372342, 12.088386], [6.909245, -2.098528, 12.057508], [3.568789, 7.323593, 12.053885], [5.791109, 5.65039, 11.99499], [2.484166, 1.246139, 12.056467], [3.851612, 5.392241, 10.082939], [6.073489, 3.724357, 10.083666], [2.749129, -0.679317, 10.074802], [7.747145, 5.942346, 10.082795], [4.409958, 1.531534, 10.076338], [5.800697, 5.671952, 8.178918], [8.044609, 3.998612, 8.111792], [4.700113, -0.377231, 8.118775], [6.896512, -2.094581, 8.11899], [3.548968, 7.336644, 8.107912], [7.686894, 5.996509, 6.220267], [4.425634, 1.531805, 5.974858], [3.918643, 5.346204, 6.210835], [6.127593, 3.790258, 6.220387], [2.711841, -0.732434, 6.216128]]}}, {"cell": "Σ5(100) twist boundary with one Cd", "site": "in place of one Pd, 0.1 Å from site 1, with like sites only 2.55 Å apart, 10 neighbours at 2.59–2.90 Å and the next at 3.37", "energy_from_the_grain_eV": -0.055, "k_mesh": [4, 4, 2], "energy_eV": -699849.7334419048, "stress_GPa": [[1.7492, 0.0264, -0.1704], [0.0264, 1.7009, -0.0185], [-0.1704, -0.0185, -0.7594]], "total_site_moment_bohr_magnetons": 0.0, "start_made_by": "relaxation in the learned potential PET-OMat", "start_angstrom": {"symbols": ["Pd", "Pd", "Pd", "Pd", "Pd", "Pd", "Pd", "Pd", "Pd", "Pd", "Pd", "Pd", "Pd", "Pd", "Pd", "Pd", "Pd", "Pd", "Pd", "Pd", "Pd", "Pd", "Pd", "Pd", "Pd", "Pd", "Pd", "Pd", "Pd", "Pd", "Pd", "Pd", "Pd", "Pd", "Pd", "Pd", "Pd", "Pd", "Pd", "Pd", "Pd", "Pd", "Pd", "Pd", "Pd", "Pd", "Pd", "Pd", "Pd", "Pd", "Pd", "Cd", "Pd", "Pd", "Pd", "Pd", "Pd", "Pd", "Pd", "Pd", "Pd", "Pd", "Pd", "Pd", "Pd", "Pd", "Pd", "Pd", "Pd", "Pd", "Pd", "Pd", "Pd", "Pd", "Pd", "Pd", "Pd", "Pd", "Pd", "Pd", "Pd", "Pd", "Pd", "Pd", "Pd", "Pd", "Pd", "Pd", "Pd", "Pd", "Pd", "Pd", "Pd", "Pd", "Pd", "Pd", "Pd", "Pd", "Pd", "Pd"], "cell": [[8.290332, -2.763444, 0.0], [2.763444, 8.290332, 0.0], [0.0, 0.0, 20.149965]], "positions": [[8.60357, 2.945495, 16.3093], [3.157059, 2.938845, 16.293027], [2.9961, 5.664154, 16.307037], [0.417041, 0.043611, 16.28626], [8.595229, 0.111851, 16.055284], [10.00576, 4.301581, 18.268183], [4.479325, 4.343551, 18.215915], [7.265814, 1.550721, 18.228041], [1.686981, 1.549059, 18.202021], [1.695693, 4.265217, 18.214427], [0.329798, 0.174337, 0.023695], [8.62097, 0.166184, 0.034046], [8.612821, 2.923819, 0.025395], [3.074362, 2.933312, 0.033166], [3.102973, 5.682022, 0.033485], [1.669223, 1.56127, 1.998724], [1.690543, 4.281032, 1.99516], [9.98993, 4.313368, 1.926275], [4.480602, 4.33801, 1.994943], [7.259373, 1.537256, 1.98592], [3.151132, 2.944472, 3.899472], [3.006001, 5.685304, 3.879066], [5.858422, 2.851989, 3.887318], [8.588578, 0.158444, 4.129816], [8.597379, 2.998253, 3.887362], [8.195513, 2.012918, 13.967095], [2.134192, 3.22418, 13.962098], [9.926455, 4.260785, 14.17359], [6.625531, -0.204369, 13.958989], [0.541493, 1.025049, 13.939854], [1.90817, 5.13353, 12.050418], [4.099459, 3.42015, 12.044446], [6.292978, 1.798971, 12.046672], [8.528701, 0.142048, 11.991982], [8.009007, 3.984004, 12.037657], [6.585577, -0.132088, 10.081738], [0.514786, 0.961563, 10.08479], [8.261307, 2.08109, 10.081909], [2.185995, 3.174216, 10.083638], [9.913792, 4.283006, 10.083462], [8.53762, 0.144377, 8.182151], [2.488036, 1.239053, 8.117462], [1.909711, 5.146872, 8.116393], [4.104515, 3.42494, 8.121658], [6.2963, 1.806538, 8.120658], [2.135622, 3.232777, 6.220397], [9.936646, 4.29235, 5.982927], [6.657287, -0.188364, 6.226786], [0.571406, 1.029141, 6.23071], [8.205731, 2.030794, 6.213285], [3.12943, 0.231358, 16.300577], [8.707567, 5.742448, 16.229364], [5.802633, 0.257313, 16.331603], [5.866312, 2.917414, 16.308344], [5.801821, 5.706105, 16.03964], [4.468153, 1.565384, 18.282591], [7.266756, -1.185957, 18.20397], [4.51107, 7.056308, 18.216494], [7.208078, 4.339425, 18.204009], [4.467597, -1.230136, 18.208444], [5.852908, 2.943556, 0.036658], [5.857781, 5.695388, 0.02815], [3.079576, 0.161828, 0.033335], [8.608715, 5.700122, 0.0184], [5.863353, 0.163548, 0.025495], [7.20328, 4.326714, 1.992848], [4.455692, -1.247378, 1.98834], [4.460088, 1.547525, 1.93117], [7.240389, -1.189574, 1.988272], [4.496163, 7.062847, 1.987453], [8.677717, 5.710268, 3.899169], [5.770461, 0.158835, 3.877338], [0.329324, 0.086258, 3.888314], [5.828173, 5.685992, 4.129492], [3.071396, 0.231724, 3.887106], [2.660369, -0.72246, 13.966766], [7.623084, 5.980653, 13.873663], [4.411014, 1.533929, 14.193583], [3.890129, 5.333656, 13.94859], [6.092457, 3.779749, 13.933003], [4.655474, -0.368739, 12.040046], [6.859645, -2.100307, 12.037265], [3.523569, 7.33304, 12.046668], [5.741113, 5.668119, 11.964051], [2.476318, 1.240246, 12.055571], [3.815709, 5.391296, 10.075353], [6.042273, 3.71828, 10.079762], [2.726377, -0.671493, 10.079411], [7.710253, 5.941785, 10.085724], [4.384916, 1.523073, 10.08171], [5.773381, 5.672466, 8.184993], [8.016237, 4.001512, 8.121238], [4.672113, -0.379, 8.118408], [6.866598, -2.099311, 8.125657], [3.530285, 7.336528, 8.12053], [7.66241, 5.995411, 6.223004], [4.410866, 1.528504, 5.980916], [3.896054, 5.339263, 6.227021], [6.100585, 3.792027, 6.231871], [2.678292, -0.732556, 6.213694]]}, "relaxed_by_dft_angstrom": {"symbols": ["Pd", "Pd", "Pd", "Pd", "Pd", "Pd", "Pd", "Pd", "Pd", "Pd", "Pd", "Pd", "Pd", "Pd", "Pd", "Pd", "Pd", "Pd", "Pd", "Pd", "Pd", "Pd", "Pd", "Pd", "Pd", "Pd", "Pd", "Pd", "Pd", "Pd", "Pd", "Pd", "Pd", "Pd", "Pd", "Pd", "Pd", "Pd", "Pd", "Pd", "Pd", "Pd", "Pd", "Pd", "Pd", "Pd", "Pd", "Pd", "Pd", "Pd", "Pd", "Cd", "Pd", "Pd", "Pd", "Pd", "Pd", "Pd", "Pd", "Pd", "Pd", "Pd", "Pd", "Pd", "Pd", "Pd", "Pd", "Pd", "Pd", "Pd", "Pd", "Pd", "Pd", "Pd", "Pd", "Pd", "Pd", "Pd", "Pd", "Pd", "Pd", "Pd", "Pd", "Pd", "Pd", "Pd", "Pd", "Pd", "Pd", "Pd", "Pd", "Pd", "Pd", "Pd", "Pd", "Pd", "Pd", "Pd", "Pd", "Pd"], "cell": [[8.290332, -2.763444, 0.0], [2.763444, 8.290332, 0.0], [0.0, 0.0, 20.149965]], "positions": [[8.606481, 2.950203, 16.309508], [3.151959, 2.934846, 16.293556], [3.000611, 5.65746, 16.311987], [0.397511, 0.041377, 16.284229], [8.587746, 0.111296, 16.053646], [10.004229, 4.299416, 18.26756], [4.481561, 4.339683, 18.215959], [7.263698, 1.547182, 18.222433], [1.682187, 1.547472, 18.198041], [1.693211, 4.264393, 18.212987], [0.328985, 0.173299, 0.022739], [8.619627, 0.166232, 0.031121], [8.612203, 2.922996, 0.023021], [3.074026, 2.93031, 0.032591], [3.104233, 5.677988, 0.032971], [1.667473, 1.562121, 1.999518], [1.692253, 4.280442, 1.994171], [9.990381, 4.313439, 1.922293], [4.483872, 4.336047, 1.996165], [7.25874, 1.536319, 1.983469], [3.151637, 2.944107, 3.900145], [3.009443, 5.688315, 3.878153], [5.862411, 2.848916, 3.88755], [8.586504, 0.15826, 4.128233], [8.60254, 2.99426, 3.884365], [8.192231, 2.022464, 13.968167], [2.131702, 3.229863, 13.964929], [9.927246, 4.272241, 14.17869], [6.632304, -0.194669, 13.951444], [0.546593, 1.02508, 13.939792], [1.904214, 5.138528, 12.052063], [4.097345, 3.424298, 12.047163], [6.292716, 1.803749, 12.045983], [8.533522, 0.147643, 11.992073], [8.009887, 3.990399, 12.040668], [6.586297, -0.131652, 10.084628], [0.518119, 0.963384, 10.085188], [8.261125, 2.083768, 10.081876], [2.186654, 3.175975, 10.082751], [9.915035, 4.285269, 10.08475], [8.537763, 0.144713, 8.181864], [2.48896, 1.237771, 8.117021], [1.908729, 5.147564, 8.116185], [4.10519, 3.42441, 8.122208], [6.297886, 1.807177, 8.121988], [2.136143, 3.229256, 6.221099], [9.940864, 4.293573, 5.98282], [6.658686, -0.18949, 6.226608], [0.570499, 1.026359, 6.231435], [8.206384, 2.031919, 6.212752], [3.121151, 0.226601, 16.301015], [8.692349, 5.733367, 16.245014], [5.801651, 0.245042, 16.327556], [5.864918, 2.914541, 16.308491], [5.802438, 5.703436, 16.038691], [4.466633, 1.562016, 18.277709], [7.262121, -1.190575, 18.198951], [4.505718, 7.055831, 18.214645], [7.208776, 4.339146, 18.20313], [4.46207, -1.231677, 18.204047], [5.853218, 2.940536, 0.035161], [5.857706, 5.69512, 0.026715], [3.076305, 0.161318, 0.032191], [8.607376, 5.700948, 0.012196], [5.859765, 0.161964, 0.020241], [7.20519, 4.326429, 1.990755], [4.454509, -1.248199, 1.987936], [4.458217, 1.545528, 1.932011], [7.237913, -1.189618, 1.983843], [4.496311, 7.061908, 1.987249], [8.677091, 5.707223, 3.896935], [5.770278, 0.157463, 3.876589], [0.327375, 0.088964, 3.885737], [5.828337, 5.683412, 4.129476], [3.070098, 0.229489, 3.888065], [2.670645, -0.722289, 13.963556], [7.64604, 5.978072, 13.885516], [4.414928, 1.535796, 14.195603], [3.884658, 5.343396, 13.949387], [6.085471, 3.784759, 13.934685], [4.658125, -0.367279, 12.044116], [6.866037, -2.09674, 12.037445], [3.527705, 7.334504, 12.049016], [5.745259, 5.670259, 11.972152], [2.478831, 1.243112, 12.0573], [3.816607, 5.391327, 10.077616], [6.042898, 3.722761, 10.082493], [2.727276, -0.671534, 10.081735], [7.710842, 5.944981, 10.087952], [4.385974, 1.525039, 10.082117], [5.773504, 5.67336, 8.184993], [8.01594, 4.003164, 8.12179], [4.673285, -0.379062, 8.118662], [6.867909, -2.098959, 8.127089], [3.531316, 7.335373, 8.122017], [7.665299, 5.992526, 6.222791], [4.415237, 1.527191, 5.981216], [3.895293, 5.337692, 6.227679], [6.09819, 3.790865, 6.232865], [2.68006, -0.734815, 6.214478]]}}], "run_times": ["r²SCAN equation of state in the DFT code (1 atoms): 6 s on 16 vCPUs (AMD EPYC).", "vibrations with the learned potential PET-OMat (108 atoms): 68 s on 16 vCPUs (Intel Xeon).", "search for sites, and vibrations, with the learned potential PET-OMat, 4 runs (88 to 108 atoms): 99 to 321 s each on 16 vCPUs (AMD EPYC).", "r²SCAN relaxation, 14 runs (88 to 108 atoms): 31 to 647 s each on 16 vCPUs (AMD EPYC, Intel Xeon).", "search for the boundary's structure with the learned potential PET-OMat, 3 runs (88 to 100 atoms): 54 to 67 s each on 16 vCPUs (AMD EPYC, Intel Xeon)."]}